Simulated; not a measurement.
{"material": "Os in W at 750 K", "family": "solutes at the grain boundaries of liners, plugs and other chip metals", "design": {"metal": "W", "solute": "Os", "kelvin": 750}, "subject": "A solute's segregation to high-angle grain boundaries of a metal", "method": "The DFT code: r²SCAN with PAW at 420 eV and Gaussian smearing of 0.2 eV, extrapolated to none, with spin where the host is Co, and a starting spin on solutes that may keep one. One solute lies in a crystal of 96 to 128 atoms, or at one of three high-angle boundaries in a periodic bicrystal of 80 to 112. The learned potential PET-OMat (or PET-MAD, for Ti, and for O and F in Co, Mo and W) picks up to four sites at each, and DFT relaxes them. The boundaries' widths, the harmonic vibrations and the thermal expansion come from such a potential. White and Coghlan's isotherm combines the sites. Each energy is corrected, from DFT's stress, for the strain that the cell would release if the grain could swell or the boundary widen. The boundary's stiffness is the potential's.", "check_against_measurements": {"summary": "No usable free energy of one solute was found measured in any of these metals, so the checks are on others. On fourteen pairs in Cu, Ni, Al, Pt and Nb, the change between two solutes was 0.28 eV off, against 0.46 for predicting no change, and on ten in Fe it was 0.55 against 0.35, mostly since P and S were 1.1 and 0.7 eV too strong, with nearly every large change in the right direction. The measured values were about 0.6 of ours, so the error grows with the strength. Four pairs in hcp metals were checked, which is too few for a verdict. Ca and Y in Mg (−0.37 and −0.25 eV) were near the −0.32 and −0.27 that we derived from single boundaries' profiles (Mouhib 2024, whose own value from the peak is about −0.16, and Robson 2016). Co and Cr in Zr were too strong by 1.2 and 0.5 eV, against tracer diffusion's −0.07 and 0 (Corvalán Moya 2007), and the cause is unchecked. In an as-grown Ru film, which needn't be at equilibrium, one impurity that segregates in our calculation wasn't enriched at the boundaries (Wang and co-workers). Nothing checks the deepest site or the added volume, and the clean boundaries' energies, which the reports print, failed a check against hot metals, by threefold in W and Mo.", "properties": {"free energy of segregation to the boundaries": {"bar": "unchecked", "least_change_taken_as_resolved": "0.7 eV"}}, "failed": {"a clean boundary's energy": "an error in a change of 0.60 in the logarithm, against a bar of 0.30 and 0.50 for predicting no change"}}, "limits": "Three ordered boundaries stand for a polycrystal's. The sites fill independently, so solutes neither attract nor repel one another, beyond their own images 5 to 10 Å away. Whether the solute would dissolve or precipitate isn't tested. A site is set aside if the boundary rebuilds around it and stays so without the solute. In the small cell one grain can slide about 1 Å towards a solute. Such sites are kept, and their number is rough. A solute with no preference comes out near −0.05 eV, since the sites that are counted can make several monolayers. The boundaries in Ti, hcp Co and Au include twins or other boundaries of low energy, since some that are more general rebuild in the potential. r²SCAN in the DFT code gives hcp Co a fault of −75 mJ/m², against a measured 27 (Korner 1983), and magnetises Pd, which is held nonmagnetic here. The causes are unchecked. A solute with spin starts from one state in each cell, and no lower one is sought. In test cells of non-magnetic metals, of which only Cu's had a grain boundary, other starts lowered none by more than 0.13 eV, except Co in Au (0.7 eV). At the twist boundaries of Ti and hcp Co, the k-mesh lacks some of the cell's symmetry along its long axis, which the DFT code may warn of. The effect wasn't measured.", "values": [{"property": "volume that one dissolved atom adds", "value": -1.646, "unit": "Å³"}, {"property": "free energy of segregation to the boundaries", "value": -1.251, "unit": "eV"}, {"property": "segregation energy at the deepest site that was calculated", "value": -1.722, "unit": "eV"}], "free_energy_of_segregation_eV_by_kelvin": {"400": -1.336, "500": -1.312, "600": -1.288, "700": -1.264, "800": -1.238, "900": -1.212}, "report": "W is bcc here, with a = 3.169 Å and a bulk modulus of 320 GPa.\nIn the grain, Os (in place of one W, 14 neighbours at 2.75–3.15 Å and the next at 4.48) changes the volume by -1.65 Å³, or -10% of one W atom's. The learned potential PET-OMat relaxed that cell, and r²SCAN relaxed it further.\nThe energy to move one Os from the grain to each site, without vibrations, so that a negative one attracts it. The learned potential PET-OMat picked and first relaxed these sites, and r²SCAN in the DFT code relaxed them further wherever its forces asked for that. A site's number names a place in that clean boundary, and is the same for every solute in this metal. Its count can take in other sites that are nearly alike.\n  Σ3(111) tilt, clean 2.58 J/m² at 0 K:\n    -1.43 eV, counted as 11.5 sites/nm² (in place of one W, 0.1 Å from site 1, with like sites only 2.49 Å apart, 11 neighbours at 2.48–3.00 Å and the next at 4.21)\n  Σ5(310) tilt, clean 2.38 J/m² at 0 K:\n    -0.95 eV, counted as 12.6 sites/nm² (in place of one W, 0.1 Å from site 1, with like sites only 2.57 Å apart, 6 neighbours at 2.54–2.73 Å and the next at 3.06)\n    -0.63 eV, counted as 12.6 sites/nm² (in place of one W, 0.1 Å from site 3, 13 neighbours at 2.68–3.18 Å and the next at 4.14)\n    -0.57 eV, counted as 6.3 sites/nm² (in place of one W, 0.1 Å from site 2, 14 neighbours at 2.64–3.37 Å and the next at 4.22)\n  Σ5(210) tilt, clean 2.93 J/m² at 0 K:\n    -1.72 eV, counted as 4.5 sites/nm² (in place of one W, 0.2 Å from site 2, 12 neighbours at 2.55–3.19 Å and the next at 4.21)\n    -1.45 eV, counted as 4.5 sites/nm² (in place of one W, 0.2 Å from site 4, 12 neighbours at 2.52–3.19 Å and the next at 4.06)\n    -1.38 eV, counted as 4.5 sites/nm² (in place of one W, 0.1 Å from site 1, 12 neighbours at 2.51–3.18 Å and the next at 4.13)\n    Sites set aside, since the metal stayed rebuilt in the potential once the solute was gone: 3.\nTo the three boundaries together, at 750 K and a quarter of a monolayer, the free energy of segregation is -1.25 eV. It would be -1.41 without the vibrations and thermal expansion, which are the learned potential's, on the structures that it relaxed.\nThe isotherm gives every solute a lone atom's energy, even on neighbouring sites. If only every second one could fill where like sites are marked as close, and no site but those listed, the free energy would be -1.20 eV.", "cells": [{"cell": "clean grain", "k_mesh": [6, 6, 6], "energy_eV": -1330853.9643856292, "stress_GPa": [[0.0317, 0.0, -0.0], [0.0, 0.0317, 0.0], [-0.0, 0.0, 0.0317]], "total_site_moment_bohr_magnetons": 0.0, "start_made_by": "the ideal lattice", "start_angstrom": {"symbols": ["W", "W", "W", "W", "W", "W", "W", "W", "W", "W", "W", "W", "W", "W", "W", "W", "W", "W", "W", "W", "W", "W", "W", "W", "W", "W", "W", "W", "W", "W", "W", "W", "W", "W", "W", "W", "W", "W", "W", "W", "W", "W", "W", "W", "W", "W", "W", "W", "W", "W", "W", "W", "W", "W", "W", "W", "W", "W", "W", "W", "W", "W", "W", "W", "W", "W", "W", "W", "W", "W", "W", "W", "W", "W", "W", "W", "W", "W", "W", "W", "W", "W", "W", "W", "W", "W", "W", "W", "W", "W", "W", "W", "W", "W", "W", "W", "W", "W", "W", "W", "W", "W", "W", "W", "W", "W", "W", "W", "W", "W", "W", "W", "W", "W", "W", "W", "W", "W", "W", "W", "W", "W", "W", "W", "W", "W", "W", "W"], "cell": [[12.6752, 0.0, 0.0], [0.0, 12.6752, 0.0], [0.0, 0.0, 12.6752]], "positions": [[0.0, 0.0, 0.0], [1.5844, 1.5844, 1.5844], [0.0, 0.0, 3.1688], [1.5844, 1.5844, 4.7532], [0.0, 0.0, 6.3376], [1.5844, 1.5844, 7.922], [0.0, 0.0, 9.5064], [1.5844, 1.5844, 11.0908], [0.0, 3.1688, 0.0], [1.5844, 4.7532, 1.5844], [0.0, 3.1688, 3.1688], [1.5844, 4.7532, 4.7532], [0.0, 3.1688, 6.3376], [1.5844, 4.7532, 7.922], [0.0, 3.1688, 9.5064], [1.5844, 4.7532, 11.0908], [0.0, 6.3376, 0.0], [1.5844, 7.922, 1.5844], [0.0, 6.3376, 3.1688], [1.5844, 7.922, 4.7532], [0.0, 6.3376, 6.3376], [1.5844, 7.922, 7.922], [0.0, 6.3376, 9.5064], [1.5844, 7.922, 11.0908], [0.0, 9.5064, 0.0], [1.5844, 11.0908, 1.5844], [0.0, 9.5064, 3.1688], [1.5844, 11.0908, 4.7532], [0.0, 9.5064, 6.3376], [1.5844, 11.0908, 7.922], [0.0, 9.5064, 9.5064], [1.5844, 11.0908, 11.0908], [3.1688, 0.0, 0.0], [4.7532, 1.5844, 1.5844], [3.1688, 0.0, 3.1688], [4.7532, 1.5844, 4.7532], [3.1688, 0.0, 6.3376], [4.7532, 1.5844, 7.922], [3.1688, 0.0, 9.5064], [4.7532, 1.5844, 11.0908], [3.1688, 3.1688, 0.0], [4.7532, 4.7532, 1.5844], [3.1688, 3.1688, 3.1688], [4.7532, 4.7532, 4.7532], [3.1688, 3.1688, 6.3376], [4.7532, 4.7532, 7.922], [3.1688, 3.1688, 9.5064], [4.7532, 4.7532, 11.0908], [3.1688, 6.3376, 0.0], [4.7532, 7.922, 1.5844], [3.1688, 6.3376, 3.1688], [4.7532, 7.922, 4.7532], [3.1688, 6.3376, 6.3376], [4.7532, 7.922, 7.922], [3.1688, 6.3376, 9.5064], [4.7532, 7.922, 11.0908], [3.1688, 9.5064, 0.0], [4.7532, 11.0908, 1.5844], [3.1688, 9.5064, 3.1688], [4.7532, 11.0908, 4.7532], [3.1688, 9.5064, 6.3376], [4.7532, 11.0908, 7.922], [3.1688, 9.5064, 9.5064], [4.7532, 11.0908, 11.0908], [6.3376, 0.0, 0.0], [7.922, 1.5844, 1.5844], [6.3376, 0.0, 3.1688], [7.922, 1.5844, 4.7532], [6.3376, 0.0, 6.3376], [7.922, 1.5844, 7.922], [6.3376, 0.0, 9.5064], [7.922, 1.5844, 11.0908], [6.3376, 3.1688, 0.0], [7.922, 4.7532, 1.5844], [6.3376, 3.1688, 3.1688], [7.922, 4.7532, 4.7532], [6.3376, 3.1688, 6.3376], [7.922, 4.7532, 7.922], [6.3376, 3.1688, 9.5064], [7.922, 4.7532, 11.0908], [6.3376, 6.3376, 0.0], [7.922, 7.922, 1.5844], [6.3376, 6.3376, 3.1688], [7.922, 7.922, 4.7532], [6.3376, 6.3376, 6.3376], [7.922, 7.922, 7.922], [6.3376, 6.3376, 9.5064], [7.922, 7.922, 11.0908], [6.3376, 9.5064, 0.0], [7.922, 11.0908, 1.5844], [6.3376, 9.5064, 3.1688], [7.922, 11.0908, 4.7532], [6.3376, 9.5064, 6.3376], [7.922, 11.0908, 7.922], [6.3376, 9.5064, 9.5064], [7.922, 11.0908, 11.0908], [9.5064, 0.0, 0.0], [11.0908, 1.5844, 1.5844], [9.5064, 0.0, 3.1688], [11.0908, 1.5844, 4.7532], [9.5064, 0.0, 6.3376], [11.0908, 1.5844, 7.922], [9.5064, 0.0, 9.5064], [11.0908, 1.5844, 11.0908], [9.5064, 3.1688, 0.0], [11.0908, 4.7532, 1.5844], [9.5064, 3.1688, 3.1688], [11.0908, 4.7532, 4.7532], [9.5064, 3.1688, 6.3376], [11.0908, 4.7532, 7.922], [9.5064, 3.1688, 9.5064], [11.0908, 4.7532, 11.0908], [9.5064, 6.3376, 0.0], [11.0908, 7.922, 1.5844], [9.5064, 6.3376, 3.1688], [11.0908, 7.922, 4.7532], [9.5064, 6.3376, 6.3376], [11.0908, 7.922, 7.922], [9.5064, 6.3376, 9.5064], [11.0908, 7.922, 11.0908], [9.5064, 9.5064, 0.0], [11.0908, 11.0908, 1.5844], [9.5064, 9.5064, 3.1688], [11.0908, 11.0908, 4.7532], [9.5064, 9.5064, 6.3376], [11.0908, 11.0908, 7.922], [9.5064, 9.5064, 9.5064], [11.0908, 11.0908, 11.0908]]}, "relaxed_by_dft_angstrom": {"symbols": ["W", "W", "W", "W", "W", "W", "W", "W", "W", "W", "W", "W", "W", "W", "W", "W", "W", "W", "W", "W", "W", "W", "W", "W", "W", "W", "W", "W", "W", "W", "W", "W", "W", "W", "W", "W", "W", "W", "W", "W", "W", "W", "W", "W", "W", "W", "W", "W", "W", "W", "W", "W", "W", "W", "W", "W", "W", "W", "W", "W", "W", "W", "W", "W", "W", "W", "W", "W", "W", "W", "W", "W", "W", "W", "W", "W", "W", "W", "W", "W", "W", "W", "W", "W", "W", "W", "W", "W", "W", "W", "W", "W", "W", "W", "W", "W", "W", "W", "W", "W", "W", "W", "W", "W", "W", "W", "W", "W", "W", "W", "W", "W", "W", "W", "W", "W", "W", "W", "W", "W", "W", "W", "W", "W", "W", "W", "W", "W"], "cell": [[12.6752, 0.0, 0.0], [0.0, 12.6752, 0.0], [0.0, 0.0, 12.6752]], "positions": [[-0.0, -0.0, -0.0], [1.5844, 1.5844, 1.5844], [-0.0, -0.0, 3.1688], [1.5844, 1.5844, 4.7532], [-0.0, -0.0, 6.3376], [1.5844, 1.5844, 7.922], [-0.0, -0.0, 9.5064], [1.5844, 1.5844, 11.0908], [-0.0, 3.1688, -0.0], [1.5844, 4.7532, 1.5844], [-0.0, 3.1688, 3.1688], [1.5844, 4.7532, 4.7532], [-0.0, 3.1688, 6.3376], [1.5844, 4.7532, 7.922], [-0.0, 3.1688, 9.5064], [1.5844, 4.7532, 11.0908], [-0.0, 6.3376, -0.0], [1.5844, 7.922, 1.5844], [-0.0, 6.3376, 3.1688], [1.5844, 7.922, 4.7532], [-0.0, 6.3376, 6.3376], [1.5844, 7.922, 7.922], [-0.0, 6.3376, 9.5064], [1.5844, 7.922, 11.0908], [-0.0, 9.5064, -0.0], [1.5844, 11.0908, 1.5844], [-0.0, 9.5064, 3.1688], [1.5844, 11.0908, 4.7532], [-0.0, 9.5064, 6.3376], [1.5844, 11.0908, 7.922], [-0.0, 9.5064, 9.5064], [1.5844, 11.0908, 11.0908], [3.1688, -0.0, -0.0], [4.7532, 1.5844, 1.5844], [3.1688, -0.0, 3.1688], [4.7532, 1.5844, 4.7532], [3.1688, -0.0, 6.3376], [4.7532, 1.5844, 7.922], [3.1688, -0.0, 9.5064], [4.7532, 1.5844, 11.0908], [3.1688, 3.1688, -0.0], [4.7532, 4.7532, 1.5844], [3.1688, 3.1688, 3.1688], [4.7532, 4.7532, 4.7532], [3.1688, 3.1688, 6.3376], [4.7532, 4.7532, 7.922], [3.1688, 3.1688, 9.5064], [4.7532, 4.7532, 11.0908], [3.1688, 6.3376, -0.0], [4.7532, 7.922, 1.5844], [3.1688, 6.3376, 3.1688], [4.7532, 7.922, 4.7532], [3.1688, 6.3376, 6.3376], [4.7532, 7.922, 7.922], [3.1688, 6.3376, 9.5064], [4.7532, 7.922, 11.0908], [3.1688, 9.5064, -0.0], [4.7532, 11.0908, 1.5844], [3.1688, 9.5064, 3.1688], [4.7532, 11.0908, 4.7532], [3.1688, 9.5064, 6.3376], [4.7532, 11.0908, 7.922], [3.1688, 9.5064, 9.5064], [4.7532, 11.0908, 11.0908], [6.3376, -0.0, -0.0], [7.922, 1.5844, 1.5844], [6.3376, -0.0, 3.1688], [7.922, 1.5844, 4.7532], [6.3376, -0.0, 6.3376], [7.922, 1.5844, 7.922], [6.3376, -0.0, 9.5064], [7.922, 1.5844, 11.0908], [6.3376, 3.1688, -0.0], [7.922, 4.7532, 1.5844], [6.3376, 3.1688, 3.1688], [7.922, 4.7532, 4.7532], [6.3376, 3.1688, 6.3376], [7.922, 4.7532, 7.922], [6.3376, 3.1688, 9.5064], [7.922, 4.7532, 11.0908], [6.3376, 6.3376, -0.0], [7.922, 7.922, 1.5844], [6.3376, 6.3376, 3.1688], [7.922, 7.922, 4.7532], [6.3376, 6.3376, 6.3376], [7.922, 7.922, 7.922], [6.3376, 6.3376, 9.5064], [7.922, 7.922, 11.0908], [6.3376, 9.5064, -0.0], [7.922, 11.0908, 1.5844], [6.3376, 9.5064, 3.1688], [7.922, 11.0908, 4.7532], [6.3376, 9.5064, 6.3376], [7.922, 11.0908, 7.922], [6.3376, 9.5064, 9.5064], [7.922, 11.0908, 11.0908], [9.5064, -0.0, -0.0], [11.0908, 1.5844, 1.5844], [9.5064, -0.0, 3.1688], [11.0908, 1.5844, 4.7532], [9.5064, -0.0, 6.3376], [11.0908, 1.5844, 7.922], [9.5064, -0.0, 9.5064], [11.0908, 1.5844, 11.0908], [9.5064, 3.1688, -0.0], [11.0908, 4.7532, 1.5844], [9.5064, 3.1688, 3.1688], [11.0908, 4.7532, 4.7532], [9.5064, 3.1688, 6.3376], [11.0908, 4.7532, 7.922], [9.5064, 3.1688, 9.5064], [11.0908, 4.7532, 11.0908], [9.5064, 6.3376, -0.0], [11.0908, 7.922, 1.5844], [9.5064, 6.3376, 3.1688], [11.0908, 7.922, 4.7532], [9.5064, 6.3376, 6.3376], [11.0908, 7.922, 7.922], [9.5064, 6.3376, 9.5064], [11.0908, 7.922, 11.0908], [9.5064, 9.5064, -0.0], [11.0908, 11.0908, 1.5844], [9.5064, 9.5064, 3.1688], [11.0908, 11.0908, 4.7532], [9.5064, 9.5064, 6.3376], [11.0908, 11.0908, 7.922], [9.5064, 9.5064, 9.5064], [11.0908, 11.0908, 11.0908]]}}, {"cell": "grain with one Os", "site": "in place of one W, 14 neighbours at 2.75–3.15 Å and the next at 4.48", "energy_from_the_grain_eV": 0.0, "k_mesh": [6, 6, 6], "energy_eV": -1331853.5321254442, "stress_GPa": [[0.2902, 0.0, -0.0], [0.0, 0.2902, 0.0], [-0.0, 0.0, 0.2902]], "total_site_moment_bohr_magnetons": 0.0, "start_made_by": "relaxation in the learned potential PET-OMat", "start_angstrom": {"symbols": ["Os", "W", "W", "W", "W", "W", "W", "W", "W", "W", "W", "W", "W", "W", "W", "W", "W", "W", "W", "W", "W", "W", "W", "W", "W", "W", "W", "W", "W", "W", "W", "W", "W", "W", "W", "W", "W", "W", "W", "W", "W", "W", "W", "W", "W", "W", "W", "W", "W", "W", "W", "W", "W", "W", "W", "W", "W", "W", "W", "W", "W", "W", "W", "W", "W", "W", "W", "W", "W", "W", "W", "W", "W", "W", "W", "W", "W", "W", "W", "W", "W", "W", "W", "W", "W", "W", "W", "W", "W", "W", "W", "W", "W", "W", "W", "W", "W", "W", "W", "W", "W", "W", "W", "W", "W", "W", "W", "W", "W", "W", "W", "W", "W", "W", "W", "W", "W", "W", "W", "W", "W", "W", "W", "W", "W", "W", "W", "W"], "cell": [[12.6752, 0.0, 0.0], [0.0, 12.6752, 0.0], [0.0, 0.0, 12.6752]], "positions": [[0.000457, 0.001355, 0.004553], [1.590893, 1.591791, 1.594988], [0.000457, 0.001355, 3.156614], [1.583995, 1.584893, 4.756543], [0.000457, 0.001355, 6.342153], [1.583995, 1.584893, 7.927762], [0.000457, 0.001355, 9.527691], [1.590893, 1.591791, 11.089317], [0.000457, 3.153417, 0.004553], [1.583995, 4.753346, 1.588091], [0.000457, 3.1664, 3.169597], [1.584437, 4.754074, 4.757272], [0.000457, 3.168652, 6.342153], [1.584437, 4.754074, 7.927034], [0.000457, 3.1664, 9.514708], [1.583995, 4.753346, 11.096215], [0.000457, 6.338955, 0.004553], [1.583995, 7.924565, 1.588091], [0.000457, 6.338955, 3.17185], [1.584437, 7.923836, 4.757272], [0.000457, 6.338955, 6.342153], [1.584437, 7.923836, 7.927034], [0.000457, 6.338955, 9.512456], [1.583995, 7.924565, 11.096215], [0.000457, 9.524494, 0.004553], [1.590893, 11.08612, 1.594988], [0.000457, 9.511511, 3.169597], [1.583995, 11.093017, 4.756543], [0.000457, 9.509258, 6.342153], [1.583995, 11.093017, 7.927762], [0.000457, 9.511511, 9.514708], [1.590893, 11.08612, 11.089317], [3.152519, 0.001355, 0.004553], [4.752447, 1.584893, 1.588091], [3.165502, 0.001355, 3.169597], [4.753176, 1.585335, 4.757272], [3.167754, 0.001355, 6.342153], [4.753176, 1.585335, 7.927034], [3.165502, 0.001355, 9.514708], [4.752447, 1.584893, 11.096215], [3.165502, 3.1664, 0.004553], [4.753176, 4.754074, 1.588533], [3.171008, 3.171906, 3.175103], [4.753448, 4.754347, 4.757544], [3.16916, 3.170059, 6.342153], [4.753448, 4.754347, 7.926761], [3.171008, 3.171906, 9.509202], [4.753176, 4.754074, 11.095773], [3.167754, 6.338955, 0.004553], [4.753176, 7.923836, 1.588533], [3.16916, 6.338955, 3.173256], [4.753448, 7.923564, 4.757544], [3.169355, 6.338955, 6.342153], [4.753448, 7.923564, 7.926761], [3.16916, 6.338955, 9.51105], [4.753176, 7.923836, 11.095773], [3.165502, 9.511511, 0.004553], [4.752447, 11.093017, 1.588091], [3.171008, 9.506005, 3.175103], [4.753176, 11.092575, 4.757272], [3.16916, 9.507852, 6.342153], [4.753176, 11.092575, 7.927034], [3.171008, 9.506005, 9.509202], [4.752447, 11.093017, 11.096215], [6.338057, 0.001355, 0.004553], [7.923667, 1.584893, 1.588091], [6.338057, 0.001355, 3.17185], [7.922938, 1.585335, 4.757272], [6.338057, 0.001355, 6.342153], [7.922938, 1.585335, 7.927034], [6.338057, 0.001355, 9.512456], [7.923667, 1.584893, 11.096215], [6.338057, 3.168652, 0.004553], [7.922938, 4.754074, 1.588533], [6.338057, 3.170059, 3.173256], [7.922666, 4.754347, 4.757544], [6.338057, 3.170253, 6.342153], [7.922666, 4.754347, 7.926761], [6.338057, 3.170059, 9.51105], [7.922938, 4.754074, 11.095773], [6.338057, 6.338955, 0.004553], [7.922938, 7.923836, 1.588533], [6.338057, 6.338955, 3.173451], [7.922666, 7.923564, 4.757544], [6.338057, 6.338955, 6.342153], [7.922666, 7.923564, 7.926761], [6.338057, 6.338955, 9.510855], [7.922938, 7.923836, 11.095773], [6.338057, 9.509258, 0.004553], [7.923667, 11.093017, 1.588091], [6.338057, 9.507852, 3.173256], [7.922938, 11.092575, 4.757272], [6.338057, 9.507657, 6.342153], [7.922938, 11.092575, 7.927034], [6.338057, 9.507852, 9.51105], [7.923667, 11.093017, 11.096215], [9.523596, 0.001355, 0.004553], [11.085222, 1.591791, 1.594988], [9.510613, 0.001355, 3.169597], [11.092119, 1.584893, 4.756543], [9.50836, 0.001355, 6.342153], [11.092119, 1.584893, 7.927762], [9.510613, 0.001355, 9.514708], [11.085222, 1.591791, 11.089317], [9.510613, 3.1664, 0.004553], [11.092119, 4.753346, 1.588091], [9.505107, 3.171906, 3.175103], [11.091677, 4.754074, 4.757272], [9.506954, 3.170059, 6.342153], [11.091677, 4.754074, 7.927034], [9.505107, 3.171906, 9.509202], [11.092119, 4.753346, 11.096215], [9.50836, 6.338955, 0.004553], [11.092119, 7.924565, 1.588091], [9.506954, 6.338955, 3.173256], [11.091677, 7.923836, 4.757272], [9.506759, 6.338955, 6.342153], [11.091677, 7.923836, 7.927034], [9.506954, 6.338955, 9.51105], [11.092119, 7.924565, 11.096215], [9.510613, 9.511511, 0.004553], [11.085222, 11.08612, 1.594988], [9.505107, 9.506005, 3.175103], [11.092119, 11.093017, 4.756543], [9.506954, 9.507852, 6.342153], [11.092119, 11.093017, 7.927762], [9.505107, 9.506005, 9.509202], [11.085222, 11.08612, 11.089317]]}, "relaxed_by_dft_angstrom": {"symbols": ["Os", "W", "W", "W", "W", "W", "W", "W", "W", "W", "W", "W", "W", "W", "W", "W", "W", "W", "W", "W", "W", "W", "W", "W", "W", "W", "W", "W", "W", "W", "W", "W", "W", "W", "W", "W", "W", "W", "W", "W", "W", "W", "W", "W", "W", "W", "W", "W", "W", "W", "W", "W", "W", "W", "W", "W", "W", "W", "W", "W", "W", "W", "W", "W", "W", "W", "W", "W", "W", "W", "W", "W", "W", "W", "W", "W", "W", "W", "W", "W", "W", "W", "W", "W", "W", "W", "W", "W", "W", "W", "W", "W", "W", "W", "W", "W", "W", "W", "W", "W", "W", "W", "W", "W", "W", "W", "W", "W", "W", "W", "W", "W", "W", "W", "W", "W", "W", "W", "W", "W", "W", "W", "W", "W", "W", "W", "W", "W"], "cell": [[12.6752, 0.0, 0.0], [0.0, 12.6752, 0.0], [0.0, 0.0, 12.6752]], "positions": [[0.000457, 0.001355, 0.004553], [1.588768, 1.589666, 1.592864], [0.000457, 0.001355, 3.154854], [1.584577, 1.585475, 4.756323], [0.000457, 0.001355, 6.342153], [1.584577, 1.585475, 7.927983], [0.000457, 0.001355, 9.529452], [1.588768, 1.589666, 11.091442], [0.000457, 3.151656, 0.004553], [1.584577, 4.753125, 1.588672], [0.000457, 3.166808, 3.170006], [1.58385, 4.755079, 4.758276], [0.000457, 3.169356, 6.342153], [1.58385, 4.755079, 7.926029], [0.000457, 3.166808, 9.5143], [1.584577, 4.753125, 11.095633], [0.000457, 6.338955, 0.004553], [1.584577, 7.924785, 1.588672], [0.000457, 6.338955, 3.172554], [1.58385, 7.922832, 4.758276], [0.000457, 6.338955, 6.342153], [1.58385, 7.922832, 7.926029], [0.000457, 6.338955, 9.511752], [1.584577, 7.924785, 11.095633], [0.000457, 9.526254, 0.004553], [1.588768, 11.088244, 1.592864], [0.000457, 9.511102, 3.170006], [1.584577, 11.092436, 4.756323], [0.000457, 9.508554, 6.342153], [1.584577, 11.092436, 7.927983], [0.000457, 9.511102, 9.5143], [1.588768, 11.088244, 11.091442], [3.150758, 0.001355, 0.004553], [4.752227, 1.585475, 1.588672], [3.16591, 0.001355, 3.170006], [4.754181, 1.584749, 4.758276], [3.168458, 0.001355, 6.342153], [4.754181, 1.584749, 7.926029], [3.16591, 0.001355, 9.5143], [4.752227, 1.585475, 11.095633], [3.16591, 3.166808, 0.004553], [4.754181, 4.755079, 1.587946], [3.170503, 3.171401, 3.174599], [4.753229, 4.754127, 4.757325], [3.168997, 3.169895, 6.342153], [4.753229, 4.754127, 7.926981], [3.170503, 3.171401, 9.509707], [4.754181, 4.755079, 11.09636], [3.168458, 6.338955, 0.004553], [4.754181, 7.922832, 1.587946], [3.168997, 6.338955, 3.173093], [4.753229, 7.923783, 4.757325], [3.168924, 6.338955, 6.342153], [4.753229, 7.923783, 7.926981], [3.168997, 6.338955, 9.511213], [4.754181, 7.922832, 11.09636], [3.16591, 9.511102, 0.004553], [4.752227, 11.092436, 1.588672], [3.170503, 9.50651, 3.174599], [4.754181, 11.093162, 4.758276], [3.168997, 9.508015, 6.342153], [4.754181, 11.093162, 7.926029], [3.170503, 9.50651, 9.509707], [4.752227, 11.092436, 11.095633], [6.338057, 0.001355, 0.004553], [7.923887, 1.585475, 1.588672], [6.338057, 0.001355, 3.172554], [7.921934, 1.584749, 4.758276], [6.338057, 0.001355, 6.342153], [7.921934, 1.584749, 7.926029], [6.338057, 0.001355, 9.511752], [7.923887, 1.585475, 11.095633], [6.338057, 3.169356, 0.004553], [7.921934, 4.755079, 1.587946], [6.338057, 3.169895, 3.173093], [7.922885, 4.754127, 4.757325], [6.338057, 3.169822, 6.342153], [7.922885, 4.754127, 7.926981], [6.338057, 3.169895, 9.511213], [7.921934, 4.755079, 11.09636], [6.338057, 6.338955, 0.004553], [7.921934, 7.922832, 1.587946], [6.338057, 6.338955, 3.17302], [7.922885, 7.923783, 4.757325], [6.338057, 6.338955, 6.342153], [7.922885, 7.923783, 7.926981], [6.338057, 6.338955, 9.511286], [7.921934, 7.922832, 11.09636], [6.338057, 9.508554, 0.004553], [7.923887, 11.092436, 1.588672], [6.338057, 9.508015, 3.173093], [7.921934, 11.093162, 4.758276], [6.338057, 9.508088, 6.342153], [7.921934, 11.093162, 7.926029], [6.338057, 9.508015, 9.511213], [7.923887, 11.092436, 11.095633], [9.525356, 0.001355, 0.004553], [11.087346, 1.589666, 1.592864], [9.510204, 0.001355, 3.170006], [11.091538, 1.585475, 4.756323], [9.507656, 0.001355, 6.342153], [11.091538, 1.585475, 7.927983], [9.510204, 0.001355, 9.5143], [11.087346, 1.589666, 11.091442], [9.510204, 3.166808, 0.004553], [11.091538, 4.753125, 1.588672], [9.505611, 3.171401, 3.174599], [11.092264, 4.755079, 4.758276], [9.507117, 3.169895, 6.342153], [11.092264, 4.755079, 7.926029], [9.505611, 3.171401, 9.509707], [11.091538, 4.753125, 11.095633], [9.507656, 6.338955, 0.004553], [11.091538, 7.924785, 1.588672], [9.507117, 6.338955, 3.173093], [11.092264, 7.922832, 4.758276], [9.50719, 6.338955, 6.342153], [11.092264, 7.922832, 7.926029], [9.507117, 6.338955, 9.511213], [11.091538, 7.924785, 11.095633], [9.510204, 9.511102, 0.004553], [11.087346, 11.088244, 1.592864], [9.505611, 9.50651, 3.174599], [11.091538, 11.092436, 4.756323], [9.507117, 9.508015, 6.342153], [11.091538, 11.092436, 7.927983], [9.505611, 9.50651, 9.509707], [11.087346, 11.088244, 11.091442]]}}, {"cell": "clean Σ3(111) tilt boundary", "k_mesh": [5, 5, 2], "energy_eV": -998118.0298213629, "stress_GPa": [[3.2011, 0.0045, -0.0], [0.0045, 3.2063, 0.0], [-0.0, 0.0, 0.6049]], "total_site_moment_bohr_magnetons": 0.0, "start_made_by": "relaxation in the learned potential PET-OMat", "start_angstrom": {"symbols": ["W", "W", "W", "W", "W", "W", "W", "W", "W", "W", "W", "W", "W", "W", "W", "W", "W", "W", "W", "W", "W", "W", "W", "W", "W", "W", "W", "W", "W", "W", "W", "W", "W", "W", "W", "W", "W", "W", "W", "W", "W", "W", "W", "W", "W", "W", "W", "W", "W", "W", "W", "W", "W", "W", "W", "W", "W", "W", "W", "W", "W", "W", "W", "W", "W", "W", "W", "W", "W", "W", "W", "W", "W", "W", "W", "W", "W", "W", "W", "W", "W", "W", "W", "W", "W", "W", "W", "W", "W", "W", "W", "W", "W", "W", "W", "W"], "cell": [[8.96272, -0.0, -0.0], [4.48136, 7.761943, -0.0], [-2.24068, 1.293657, 22.683283]], "positions": [[3.373783, 1.951391, 17.48035], [5.614534, 3.245007, 18.725477], [7.855053, 4.538757, 19.48855], [3.374066, 1.951228, 20.377689], [5.614447, 3.245057, 21.345914], [7.854928, 4.538829, 22.229298], [1.132801, 0.657908, 0.478503], [3.373283, 1.95168, 1.361887], [5.613664, 3.245509, 2.330112], [1.132676, 0.65798, 3.219251], [3.373195, 1.95173, 3.982324], [5.613946, 3.245346, 5.227451], [5.614208, 3.245195, 16.236951], [3.373164, 4.539063, 15.473301], [3.37325, 1.951699, 14.583852], [5.613972, 3.245331, 13.614098], [3.37338, 4.538938, 12.741907], [3.373524, 1.95154, 11.819066], [5.614205, 3.245197, 10.888735], [1.132989, 0.657799, 9.965894], [3.373757, 1.951406, 9.093703], [5.614479, 3.245039, 8.123949], [1.133206, 0.657674, 7.2345], [3.373521, 1.951542, 6.47085], [5.614463, 5.832362, 17.48035], [7.855214, 7.125979, 18.725477], [10.095733, 8.419729, 19.48855], [5.614745, 5.832199, 20.377689], [7.855127, 7.126029, 21.345914], [10.095608, 8.419801, 22.229298], [3.373481, 4.538879, 0.478503], [5.613963, 5.832651, 1.361887], [7.854344, 7.126481, 2.330112], [3.373356, 4.538952, 3.219251], [5.613875, 5.832702, 3.982324], [7.854626, 7.126318, 5.227451], [7.854888, 7.126167, 16.236951], [5.613844, 8.420034, 15.473301], [5.61393, 5.83267, 14.583852], [7.854652, 7.126303, 13.614098], [5.61406, 8.419909, 12.741907], [5.614204, 5.832512, 11.819066], [7.854885, 7.126169, 10.888735], [3.373669, 4.538771, 9.965894], [5.614437, 5.832377, 9.093703], [7.855159, 7.12601, 8.123949], [3.373886, 4.538646, 7.2345], [5.614201, 5.832514, 6.47085], [-1.107577, 1.951391, 17.48035], [1.133174, 3.245007, 18.725477], [3.373693, 4.538757, 19.48855], [-1.107294, 1.951228, 20.377689], [1.133087, 3.245057, 21.345914], [3.373568, 4.538829, 22.229298], [5.614161, 0.657908, 0.478503], [7.854642, 1.95168, 1.361887], [10.095024, 3.245509, 2.330112], [5.614036, 0.65798, 3.219251], [7.854555, 1.95173, 3.982324], [10.095306, 3.245346, 5.227451], [1.132848, 3.245195, 16.236951], [7.854524, 4.539063, 15.473301], [7.85461, 1.951699, 14.583852], [1.132612, 3.245331, 13.614098], [7.85474, 4.538938, 12.741907], [7.854884, 1.95154, 11.819066], [1.132845, 3.245197, 10.888735], [5.614349, 0.657799, 9.965894], [7.855117, 1.951406, 9.093703], [1.133119, 3.245039, 8.123949], [5.614566, 0.657674, 7.2345], [7.854881, 1.951542, 6.47085], [1.133103, 5.832362, 17.48035], [3.373854, 7.125979, 18.725477], [5.614373, 8.419729, 19.48855], [1.133386, 5.832199, 20.377689], [3.373767, 7.126029, 21.345914], [5.614248, 8.419801, 22.229298], [7.854841, 4.538879, 0.478503], [10.095322, 5.832651, 1.361887], [12.335704, 7.126481, 2.330112], [7.854716, 4.538952, 3.219251], [10.095235, 5.832702, 3.982324], [12.335986, 7.126318, 5.227451], [3.373528, 7.126167, 16.236951], [10.095204, 8.420034, 15.473301], [10.09529, 5.83267, 14.583852], [3.373292, 7.126303, 13.614098], [10.09542, 8.419909, 12.741907], [10.095564, 5.832512, 11.819066], [3.373525, 7.126169, 10.888735], [7.855029, 4.538771, 9.965894], [10.095797, 5.832377, 9.093703], [3.373799, 7.12601, 8.123949], [7.855245, 4.538646, 7.2345], [10.095561, 5.832514, 6.47085]]}, "relaxed_by_dft_angstrom": {"symbols": ["W", "W", "W", "W", "W", "W", "W", "W", "W", "W", "W", "W", "W", "W", "W", "W", "W", "W", "W", "W", "W", "W", "W", "W", "W", "W", "W", "W", "W", "W", "W", "W", "W", "W", "W", "W", "W", "W", "W", "W", "W", "W", "W", "W", "W", "W", "W", "W", "W", "W", "W", "W", "W", "W", "W", "W", "W", "W", "W", "W", "W", "W", "W", "W", "W", "W", "W", "W", "W", "W", "W", "W", "W", "W", "W", "W", "W", "W", "W", "W", "W", "W", "W", "W", "W", "W", "W", "W", "W", "W", "W", "W", "W", "W", "W", "W"], "cell": [[8.96272, 0.0, 0.0], [4.48136, 7.761943, 0.0], [-2.24068, 1.293657, 22.683283]], "positions": [[3.37345, 1.951583, 17.48807], [5.614173, 3.245215, 18.728719], [7.8549, 4.538845, 19.471028], [3.373553, 1.951524, 20.388191], [5.614162, 3.245222, 21.335154], [7.854886, 4.538853, 22.244527], [1.132843, 0.657884, 0.463274], [3.373567, 1.951516, 1.372647], [5.614177, 3.245213, 2.31961], [1.132829, 0.657892, 3.236773], [3.373556, 1.951522, 3.979082], [5.61428, 3.245154, 5.219731], [5.614155, 3.245226, 16.237531], [3.373458, 4.538893, 15.479676], [3.373469, 1.951572, 14.577424], [5.614112, 3.245251, 13.626086], [3.373487, 4.538876, 12.730171], [3.373558, 1.951521, 11.828872], [5.614171, 3.245217, 10.878929], [1.132883, 0.657861, 9.97763], [3.373617, 1.951486, 9.081715], [5.614261, 3.245165, 8.130377], [1.132911, 0.657844, 7.228125], [3.373575, 1.951511, 6.47027], [5.61413, 5.832555, 17.48807], [7.854853, 7.126187, 18.728719], [10.09558, 8.419817, 19.471028], [5.614233, 5.832495, 20.388191], [7.854842, 7.126193, 21.335154], [10.095566, 8.419825, 22.244527], [3.373523, 4.538855, 0.463274], [5.614247, 5.832487, 1.372647], [7.854857, 7.126185, 2.31961], [3.373509, 4.538863, 3.236773], [5.614236, 5.832494, 3.979082], [7.85496, 7.126125, 5.219731], [7.854835, 7.126198, 16.237531], [5.614138, 8.419864, 15.479676], [5.614149, 5.832544, 14.577424], [7.854792, 7.126222, 13.626086], [5.614167, 8.419848, 12.730171], [5.614238, 5.832492, 11.828872], [7.854851, 7.126188, 10.878929], [3.373563, 4.538832, 9.97763], [5.614297, 5.832458, 9.081715], [7.854941, 7.126136, 8.130377], [3.373591, 4.538816, 7.228125], [5.614255, 5.832483, 6.47027], [-1.10791, 1.951583, 17.48807], [1.132813, 3.245215, 18.728719], [3.37354, 4.538845, 19.471028], [-1.107807, 1.951524, 20.388191], [1.132802, 3.245222, 21.335154], [3.373526, 4.538853, 22.244527], [5.614203, 0.657884, 0.463274], [7.854927, 1.951516, 1.372647], [10.095537, 3.245213, 2.31961], [5.614189, 0.657892, 3.236773], [7.854916, 1.951522, 3.979082], [10.09564, 3.245154, 5.219731], [1.132795, 3.245226, 16.237531], [7.854818, 4.538893, 15.479676], [7.854829, 1.951572, 14.577424], [1.132752, 3.245251, 13.626086], [7.854847, 4.538876, 12.730171], [7.854918, 1.951521, 11.828872], [1.132811, 3.245217, 10.878929], [5.614243, 0.657861, 9.97763], [7.854977, 1.951486, 9.081715], [1.132901, 3.245165, 8.130377], [5.614271, 0.657844, 7.228125], [7.854935, 1.951511, 6.47027], [1.13277, 5.832555, 17.48807], [3.373493, 7.126187, 18.728719], [5.61422, 8.419817, 19.471028], [1.132873, 5.832495, 20.388191], [3.373482, 7.126193, 21.335154], [5.614206, 8.419825, 22.244527], [7.854883, 4.538855, 0.463274], [10.095607, 5.832487, 1.372647], [12.336217, 7.126185, 2.31961], [7.854869, 4.538863, 3.236773], [10.095596, 5.832494, 3.979082], [12.33632, 7.126125, 5.219731], [3.373475, 7.126198, 16.237531], [10.095498, 8.419864, 15.479676], [10.095509, 5.832544, 14.577424], [3.373432, 7.126222, 13.626086], [10.095527, 8.419848, 12.730171], [10.095598, 5.832492, 11.828872], [3.373491, 7.126188, 10.878929], [7.854923, 4.538832, 9.97763], [10.095657, 5.832458, 9.081715], [3.373581, 7.126136, 8.130377], [7.854951, 4.538816, 7.228125], [10.095615, 5.832483, 6.47027]]}}, {"cell": "Σ3(111) tilt boundary with one Os", "site": "in place of one W, 0.1 Å from site 1, with like sites only 2.49 Å apart, 11 neighbours at 2.48–3.00 Å and the next at 4.21", "energy_from_the_grain_eV": -1.429, "k_mesh": [5, 5, 2], "energy_eV": -999119.0236128537, "stress_GPa": [[3.6624, 0.0029, -0.0027], [0.0029, 3.6658, 0.0016], [-0.0027, 0.0016, 1.2094]], "total_site_moment_bohr_magnetons": 0.0, "start_made_by": "relaxation in the learned potential PET-OMat", "start_angstrom": {"symbols": ["W", "W", "W", "W", "W", "W", "W", "W", "W", "W", "W", "W", "W", "W", "W", "W", "W", "W", "W", "W", "W", "W", "W", "W", "W", "W", "W", "W", "W", "W", "W", "W", "W", "W", "W", "W", "W", "W", "W", "W", "W", "W", "W", "W", "W", "W", "W", "Os", "W", "W", "W", "W", "W", "W", "W", "W", "W", "W", "W", "W", "W", "W", "W", "W", "W", "W", "W", "W", "W", "W", "W", "W", "W", "W", "W", "W", "W", "W", "W", "W", "W", "W", "W", "W", "W", "W", "W", "W", "W", "W", "W", "W", "W", "W", "W", "W"], "cell": [[8.96272, 0.0, 0.0], [4.48136, 7.761943, 0.0], [-2.24068, 1.293657, 22.683283]], "positions": [[3.374979, 1.955141, 17.491922], [5.616464, 3.248571, 18.734384], [7.856779, 4.542201, 19.478021], [3.375716, 1.954717, 20.395368], [5.616002, 3.248427, 21.342044], [7.856935, 4.542111, 22.252183], [1.134977, 0.658812, 0.473052], [3.374221, 1.95558, 1.378351], [5.616347, 3.257855, 2.334963], [1.134719, 0.651156, 3.248337], [3.378356, 1.953192, 3.979288], [5.615924, 3.239562, 5.219415], [5.613751, 3.249424, 16.241236], [3.372823, 4.543527, 15.482153], [3.373148, 1.956199, 14.578052], [5.614124, 3.247672, 13.627062], [3.373297, 4.543073, 12.730307], [3.373343, 1.956087, 11.824172], [5.614452, 3.245985, 10.876099], [1.133078, 0.657774, 9.970972], [3.368868, 1.958669, 9.071399], [5.613941, 3.262868, 8.121977], [1.13252, 0.656296, 7.203992], [3.374621, 1.955349, 6.468721], [5.615405, 5.83626, 17.493949], [7.856938, 7.129187, 18.734384], [10.098013, 8.422853, 19.479054], [5.615753, 5.836059, 20.397793], [7.856833, 7.129659, 21.342044], [10.09848, 8.422584, 22.254062], [3.377633, 4.543206, 0.473052], [5.616136, 5.835838, 1.402871], [7.84884, 7.124647, 2.334963], [3.384135, 4.547257, 3.248337], [5.616451, 5.835657, 4.087862], [7.864471, 7.13416, 5.219415], [7.854843, 7.131111, 16.241236], [5.613654, 8.42476, 15.482153], [5.614001, 5.837071, 14.581978], [7.856548, 7.131664, 13.627062], [5.614284, 8.424577, 12.730307], [5.61437, 5.836857, 11.841833], [7.858172, 7.132223, 10.876099], [3.377582, 4.545369, 9.970972], [5.614257, 5.836923, 9.128703], [7.843296, 7.124225, 8.121977], [3.378582, 4.54659, 7.203992], [5.613789, 5.837193, 6.567404], [-1.106442, 1.954901, 17.492441], [1.134786, 3.248517, 18.734305], [3.375318, 4.542868, 19.47897], [-1.105643, 1.953998, 20.397657], [1.134785, 3.248519, 21.342105], [3.375667, 4.542885, 22.253999], [5.616452, 0.661027, 0.47215], [7.858166, 1.955638, 1.378446], [10.097696, 3.248408, 2.327702], [5.615992, 0.661293, 3.231732], [7.854421, 1.953158, 3.979349], [10.096957, 3.248835, 5.21876], [1.132461, 3.24986, 16.241251], [7.854734, 4.543383, 15.482066], [7.855087, 1.956072, 14.578172], [1.132789, 3.249671, 13.626608], [7.855389, 4.543005, 12.730346], [7.855579, 1.955988, 11.824145], [1.133002, 3.249548, 10.876881], [5.614343, 0.662244, 9.970522], [7.860066, 1.958767, 9.07112], [1.133121, 3.24948, 8.134654], [5.613873, 0.662515, 7.22905], [7.853084, 1.955576, 6.468657], [1.134477, 5.836286, 17.492441], [3.375712, 7.129348, 18.736042], [5.615471, 8.422928, 19.47897], [1.135659, 5.836046, 20.397657], [3.375417, 7.129517, 21.34954], [5.61563, 8.422617, 22.253999], [7.854891, 4.543292, 0.4731], [10.097503, 5.834284, 1.378446], [12.346773, 7.124532, 2.335155], [7.848148, 4.547185, 3.248584], [10.097778, 5.838767, 3.979349], [12.32971, 7.134383, 5.219301], [3.372705, 7.131083, 16.24233], [10.095264, 8.424441, 15.481177], [10.095587, 5.836733, 14.578172], [3.371733, 7.131644, 13.627335], [10.095726, 8.424175, 12.728817], [10.095907, 5.836348, 11.824145], [3.370727, 7.132225, 10.876004], [7.851231, 4.545405, 9.97098], [10.095742, 5.831072, 9.07112], [3.384972, 7.124001, 8.121651], [7.848975, 4.546708, 7.204201], [10.095016, 5.838715, 6.468657]]}, "relaxed_by_dft_angstrom": {"symbols": ["W", "W", "W", "W", "W", "W", "W", "W", "W", "W", "W", "W", "W", "W", "W", "W", "W", "W", "W", "W", "W", "W", "W", "W", "W", "W", "W", "W", "W", "W", "W", "W", "W", "W", "W", "W", "W", "W", "W", "W", "W", "W", "W", "W", "W", "W", "W", "Os", "W", "W", "W", "W", "W", "W", "W", "W", "W", "W", "W", "W", "W", "W", "W", "W", "W", "W", "W", "W", "W", "W", "W", "W", "W", "W", "W", "W", "W", "W", "W", "W", "W", "W", "W", "W", "W", "W", "W", "W", "W", "W", "W", "W", "W", "W", "W", "W"], "cell": [[8.96272, 0.0, 0.0], [4.48136, 7.761943, 0.0], [-2.24068, 1.293657, 22.683283]], "positions": [[3.374759, 1.955269, 17.493212], [5.616018, 3.249066, 18.735628], [7.856838, 4.542168, 19.48038], [3.375589, 1.954789, 20.396204], [5.616146, 3.2487, 21.345392], [7.856933, 4.542113, 22.255454], [1.134778, 0.658221, 0.477074], [3.375275, 1.954971, 1.384196], [5.616059, 3.258397, 2.3374], [1.134527, 0.650148, 3.250154], [3.377777, 1.953527, 3.989059], [5.615109, 3.241714, 5.204697], [5.614384, 3.248011, 16.241735], [3.37392, 4.543384, 15.483531], [3.372598, 1.956516, 14.577968], [5.614349, 3.24835, 13.625733], [3.373277, 4.542962, 12.730568], [3.373419, 1.956042, 11.822785], [5.614312, 3.24347, 10.873953], [1.133025, 0.656312, 9.96865], [3.366612, 1.959972, 9.068993], [5.614508, 3.263415, 8.114272], [1.13323, 0.652238, 7.18748], [3.373395, 1.956057, 6.472594], [5.614606, 5.836721, 17.494944], [7.856288, 7.129326, 18.735628], [10.09739, 8.423214, 19.482877], [5.616139, 5.835836, 20.399275], [7.856668, 7.129398, 21.345392], [10.098573, 8.42253, 22.255926], [3.378045, 4.543673, 0.477074], [5.616085, 5.835867, 1.405026], [7.848227, 7.124626, 2.3374], [3.384911, 4.547927, 3.250154], [5.615663, 5.836111, 4.092484], [7.8622, 7.133789, 5.204697], [7.856384, 7.131269, 16.241735], [5.614326, 8.423881, 15.483531], [5.614212, 5.836949, 14.581215], [7.856073, 7.131129, 13.625733], [5.61437, 8.424649, 12.730568], [5.614315, 5.83689, 11.83647], [7.86028, 7.133602, 10.873953], [3.378822, 4.546146, 9.96865], [5.614409, 5.836835, 9.128105], [7.843106, 7.123459, 8.114272], [3.382453, 4.548005, 7.18748], [5.614771, 5.836626, 6.577429], [-1.1074, 1.9548, 17.493334], [1.134773, 3.248525, 18.73528], [3.375293, 4.54211, 19.483203], [-1.105928, 1.954742, 20.398685], [1.134619, 3.248614, 21.34523], [3.375318, 4.543383, 22.25623], [5.616055, 0.661256, 0.476403], [7.856918, 1.955003, 1.384202], [10.097407, 3.248575, 2.328023], [5.616075, 0.661245, 3.238434], [7.854163, 1.953497, 3.98901], [10.096509, 3.249093, 5.222993], [1.132926, 3.249592, 16.24139], [7.854804, 4.543342, 15.483462], [7.855916, 1.956402, 14.577399], [1.132847, 3.249637, 13.626779], [7.855338, 4.543034, 12.730591], [7.855254, 1.956043, 11.822688], [1.132929, 3.24959, 10.877639], [5.614432, 0.662193, 9.961088], [7.862376, 1.959907, 9.069035], [1.133155, 3.24946, 8.139807], [5.614565, 0.662116, 7.213805], [7.855748, 1.956054, 6.472586], [1.134085, 5.837167, 17.493334], [3.375827, 7.129281, 18.736684], [5.616116, 8.423329, 19.483203], [1.134872, 5.835921, 20.398685], [3.375469, 7.129487, 21.351679], [5.615026, 8.422671, 22.25623], [7.85415, 4.54372, 0.477227], [10.097429, 5.835682, 1.384202], [12.346537, 7.124668, 2.337134], [7.846911, 4.5479, 3.250513], [10.097355, 5.83882, 3.98901], [12.330774, 7.133769, 5.204579], [3.372336, 7.131296, 16.242685], [10.095718, 8.424179, 15.480958], [10.095716, 5.83585, 14.577399], [3.372469, 7.13122, 13.625673], [10.095591, 8.424252, 12.730798], [10.095696, 5.836602, 11.822688], [3.368319, 7.133616, 10.874091], [7.850025, 4.546101, 9.968716], [10.095911, 5.828503, 9.069035], [3.385922, 7.123453, 8.114159], [7.846854, 4.547932, 7.18754], [10.095934, 5.83617, 6.472586]]}}, {"cell": "clean Σ5(310) tilt boundary", "k_mesh": [4, 3, 2], "energy_eV": -1122879.6833611936, "stress_GPa": [[5.3505, -0.0, -0.0], [-0.0, 3.3657, -0.0], [-0.0, -0.0, 0.2856]], "total_site_moment_bohr_magnetons": 0.0, "start_made_by": "relaxation in the learned potential PET-OMat", "start_angstrom": {"symbols": ["W", "W", "W", "W", "W", "W", "W", "W", "W", "W", "W", "W", "W", "W", "W", "W", "W", "W", "W", "W", "W", "W", "W", "W", "W", "W", "W", "W", "W", "W", "W", "W", "W", "W", "W", "W", "W", "W", "W", "W", "W", "W", "W", "W", "W", "W", "W", "W", "W", "W", "W", "W", "W", "W", "W", "W", "W", "W", "W", "W", "W", "W", "W", "W", "W", "W", "W", "W", "W", "W", "W", "W", "W", "W", "W", "W", "W", "W", "W", "W", "W", "W", "W", "W", "W", "W", "W", "W", "W", "W", "W", "W", "W", "W", "W", "W", "W", "W", "W", "W", "W", "W", "W", "W", "W", "W", "W", "W"], "cell": [[9.5064, 0.0, 0.0], [0.0, 10.020625, -0.0], [0.0, 0.0, 18.675206]], "positions": [[2.373036, 4.049415, 14.532093], [3.667235, 2.016267, 15.774028], [3.725442, 5.015273, 16.673245], [2.123932, 3.023642, 17.701114], [0.545757, 0.999343, 0.038928], [3.714557, 4.023416, 1.012449], [2.123932, 1.999118, 2.02547], [2.141042, 5.017799, 3.053339], [3.667235, 3.006492, 3.952556], [1.078836, 2.016267, 13.290159], [2.605029, 0.00496, 12.390942], [2.622139, 3.023642, 11.363073], [1.031514, 0.999343, 10.350052], [8.953514, 9.033728, 9.376531], [2.622139, 1.999118, 8.363511], [1.020629, 0.007487, 7.335642], [1.078836, 3.006492, 6.436425], [2.373036, 0.973344, 5.19449], [3.957436, 9.059728, 14.532093], [5.251635, 7.02658, 15.774028], [5.309842, 0.00496, 16.673245], [3.708332, 8.033954, 17.701114], [2.130157, 6.009656, 0.038928], [5.298957, 9.033728, 1.012449], [3.708332, 7.00943, 2.02547], [3.725442, 0.007487, 3.053339], [5.251635, 8.016805, 3.952556], [2.663236, 7.02658, 13.290159], [4.189429, 5.015273, 12.390942], [4.206539, 8.033954, 11.363073], [2.615914, 6.009656, 10.350052], [1.031514, 4.023416, 9.376531], [4.206539, 7.00943, 8.363511], [2.605029, 5.017799, 7.335642], [2.663236, 8.016805, 6.436425], [3.957436, 5.983657, 5.19449], [5.541836, 4.049415, 14.532093], [6.836035, 2.016267, 15.774028], [6.894242, 5.015273, 16.673245], [5.292732, 3.023642, 17.701114], [3.714557, 0.999343, 0.038928], [6.883357, 4.023416, 1.012449], [5.292732, 1.999118, 2.02547], [5.309842, 5.017799, 3.053339], [6.836035, 3.006492, 3.952556], [4.247636, 2.016267, 13.290159], [5.773829, 0.00496, 12.390942], [5.790939, 3.023642, 11.363073], [4.200314, 0.999343, 10.350052], [2.615914, 9.033728, 9.376531], [5.790939, 1.999118, 8.363511], [4.189429, 0.007487, 7.335642], [4.247636, 3.006492, 6.436425], [5.541836, 0.973344, 5.19449], [7.126236, 9.059728, 14.532093], [8.420435, 7.02658, 15.774028], [8.478642, 0.00496, 16.673245], [6.877132, 8.033954, 17.701114], [5.298957, 6.009656, 0.038928], [8.467757, 9.033728, 1.012449], [6.877132, 7.00943, 2.02547], [6.894242, 0.007487, 3.053339], [8.420435, 8.016805, 3.952556], [5.832036, 7.02658, 13.290159], [7.358229, 5.015273, 12.390942], [7.375339, 8.033954, 11.363073], [5.784714, 6.009656, 10.350052], [4.200314, 4.023416, 9.376531], [7.375339, 7.00943, 8.363511], [5.773829, 5.017799, 7.335642], [5.832036, 8.016805, 6.436425], [7.126236, 5.983657, 5.19449], [8.710636, 4.049415, 14.532093], [0.498435, 2.016267, 15.774028], [0.556642, 5.015273, 16.673245], [8.461532, 3.023642, 17.701114], [6.883357, 0.999343, 0.038928], [0.545757, 4.023416, 1.012449], [8.461532, 1.999118, 2.02547], [8.478642, 5.017799, 3.053339], [0.498435, 3.006492, 3.952556], [7.416436, 2.016267, 13.290159], [8.942629, 0.00496, 12.390942], [8.959739, 3.023642, 11.363073], [7.369114, 0.999343, 10.350052], [5.784714, 9.033728, 9.376531], [8.959739, 1.999118, 8.363511], [7.358229, 0.007487, 7.335642], [7.416436, 3.006492, 6.436425], [8.710636, 0.973344, 5.19449], [0.788636, 9.059728, 14.532093], [2.082835, 7.02658, 15.774028], [2.141042, 0.00496, 16.673245], [0.539532, 8.033954, 17.701114], [8.467757, 6.009656, 0.038928], [2.130157, 9.033728, 1.012449], [0.539532, 7.00943, 2.02547], [0.556642, 0.007487, 3.053339], [2.082835, 8.016805, 3.952556], [9.000836, 7.02658, 13.290159], [1.020629, 5.015273, 12.390942], [1.037739, 8.033954, 11.363073], [8.953514, 6.009656, 10.350052], [7.369114, 4.023416, 9.376531], [1.037739, 7.00943, 8.363511], [8.942629, 5.017799, 7.335642], [9.000836, 8.016805, 6.436425], [0.788636, 5.983657, 5.19449]]}, "relaxed_by_dft_angstrom": {"symbols": ["W", "W", "W", "W", "W", "W", "W", "W", "W", "W", "W", "W", "W", "W", "W", "W", "W", "W", "W", "W", "W", "W", "W", "W", "W", "W", "W", "W", "W", "W", "W", "W", "W", "W", "W", "W", "W", "W", "W", "W", "W", "W", "W", "W", "W", "W", "W", "W", "W", "W", "W", "W", "W", "W", "W", "W", "W", "W", "W", "W", "W", "W", "W", "W", "W", "W", "W", "W", "W", "W", "W", "W", "W", "W", "W", "W", "W", "W", "W", "W", "W", "W", "W", "W", "W", "W", "W", "W", "W", "W", "W", "W", "W", "W", "W", "W", "W", "W", "W", "W", "W", "W", "W", "W", "W", "W", "W", "W"], "cell": [[9.5064, 0.0, 0.0], [0.0, 10.020625, 0.0], [0.0, 0.0, 18.675206]], "positions": [[2.373036, 4.037517, 14.532093], [3.594431, 2.003115, 15.765223], [3.662428, 5.007804, 16.67887], [2.076861, 3.022158, 17.704202], [0.490946, 1.002311, 0.036377], [3.659746, 4.020448, 1.015001], [2.076861, 2.000601, 2.022382], [2.078028, 5.025268, 3.047714], [3.594431, 3.019645, 3.961361], [1.15164, 2.003115, 13.298964], [2.668043, -0.002508, 12.385317], [2.66921, 3.022158, 11.359985], [1.086325, 1.002311, 10.352604], [9.008325, 9.030761, 9.37398], [2.66921, 2.000601, 8.366599], [1.083643, 0.014955, 7.341267], [1.15164, 3.019645, 6.42762], [2.373036, 0.985242, 5.19449], [3.957436, 9.047829, 14.532093], [5.178831, 7.013427, 15.765223], [5.246828, -0.002508, 16.67887], [3.661261, 8.032471, 17.704202], [2.075346, 6.012623, 0.036377], [5.244146, 9.030761, 1.015001], [3.661261, 7.010914, 2.022382], [3.662428, 0.014955, 3.047714], [5.178831, 8.029957, 3.961361], [2.73604, 7.013427, 13.298964], [4.252443, 5.007804, 12.385317], [4.25361, 8.032471, 11.359985], [2.670725, 6.012623, 10.352604], [1.086325, 4.020448, 9.37398], [4.25361, 7.010914, 8.366599], [2.668043, 5.025268, 7.341267], [2.73604, 8.029957, 6.42762], [3.957436, 5.995555, 5.19449], [5.541836, 4.037517, 14.532093], [6.763231, 2.003115, 15.765223], [6.831228, 5.007804, 16.67887], [5.245661, 3.022158, 17.704202], [3.659746, 1.002311, 0.036377], [6.828546, 4.020448, 1.015001], [5.245661, 2.000601, 2.022382], [5.246828, 5.025268, 3.047714], [6.763231, 3.019645, 3.961361], [4.32044, 2.003115, 13.298964], [5.836843, -0.002508, 12.385317], [5.83801, 3.022158, 11.359985], [4.255125, 1.002311, 10.352604], [2.670725, 9.030761, 9.37398], [5.83801, 2.000601, 8.366599], [4.252443, 0.014955, 7.341267], [4.32044, 3.019645, 6.42762], [5.541836, 0.985242, 5.19449], [7.126236, 9.047829, 14.532093], [8.347631, 7.013427, 15.765223], [8.415628, -0.002508, 16.67887], [6.830061, 8.032471, 17.704202], [5.244146, 6.012623, 0.036377], [8.412946, 9.030761, 1.015001], [6.830061, 7.010914, 2.022382], [6.831228, 0.014955, 3.047714], [8.347631, 8.029957, 3.961361], [5.90484, 7.013427, 13.298964], [7.421243, 5.007804, 12.385317], [7.42241, 8.032471, 11.359985], [5.839525, 6.012623, 10.352604], [4.255125, 4.020448, 9.37398], [7.42241, 7.010914, 8.366599], [5.836843, 5.025268, 7.341267], [5.90484, 8.029957, 6.42762], [7.126236, 5.995555, 5.19449], [8.710636, 4.037517, 14.532093], [0.425631, 2.003115, 15.765223], [0.493628, 5.007804, 16.67887], [8.414461, 3.022158, 17.704202], [6.828546, 1.002311, 0.036377], [0.490946, 4.020448, 1.015001], [8.414461, 2.000601, 2.022382], [8.415628, 5.025268, 3.047714], [0.425631, 3.019645, 3.961361], [7.48924, 2.003115, 13.298964], [9.005643, -0.002508, 12.385317], [9.00681, 3.022158, 11.359985], [7.423925, 1.002311, 10.352604], [5.839525, 9.030761, 9.37398], [9.00681, 2.000601, 8.366599], [7.421243, 0.014955, 7.341267], [7.48924, 3.019645, 6.42762], [8.710636, 0.985242, 5.19449], [0.788636, 9.047829, 14.532093], [2.010031, 7.013427, 15.765223], [2.078028, -0.002508, 16.67887], [0.492461, 8.032471, 17.704202], [8.412946, 6.012623, 0.036377], [2.075346, 9.030761, 1.015001], [0.492461, 7.010914, 2.022382], [0.493628, 0.014955, 3.047714], [2.010031, 8.029957, 3.961361], [9.07364, 7.013427, 13.298964], [1.083643, 5.007804, 12.385317], [1.08481, 8.032471, 11.359985], [9.008325, 6.012623, 10.352604], [7.423925, 4.020448, 9.37398], [1.08481, 7.010914, 8.366599], [9.005643, 5.025268, 7.341267], [9.07364, 8.029957, 6.42762], [0.788636, 5.995555, 5.19449]]}}, {"cell": "Σ5(310) tilt boundary with one Os", "site": "in place of one W, 0.1 Å from site 1, with like sites only 2.57 Å apart, 6 neighbours at 2.54–2.73 Å and the next at 3.06", "energy_from_the_grain_eV": -0.952, "k_mesh": [4, 3, 2], "energy_eV": -1123880.2032678092, "stress_GPa": [[5.6652, 0.0116, -0.2391], [0.0116, 3.7442, -0.0164], [-0.2391, -0.0164, 0.6361]], "total_site_moment_bohr_magnetons": 0.0, "start_made_by": "relaxation in the learned potential PET-OMat", "start_angstrom": {"symbols": ["W", "W", "W", "W", "W", "W", "W", "W", "W", "W", "W", "W", "W", "W", "W", "W", "W", "W", "W", "W", "W", "W", "W", "W", "W", "W", "W", "W", "W", "W", "W", "W", "W", "W", "W", "W", "W", "W", "W", "W", "W", "W", "W", "W", "W", "W", "W", "W", "W", "W", "W", "W", "W", "W", "W", "W", "W", "W", "W", "W", "W", "W", "W", "W", "W", "W", "W", "W", "W", "W", "W", "W", "W", "W", "W", "W", "W", "W", "W", "W", "W", "W", "W", "W", "W", "W", "W", "W", "W", "W", "W", "Os", "W", "W", "W", "W", "W", "W", "W", "W", "W", "W", "W", "W", "W", "W", "W", "W"], "cell": [[9.5064, 0.0, 0.0], [0.0, 10.020625, 0.0], [0.0, 0.0, 18.675206]], "positions": [[2.370104, 4.046174, 14.548843], [3.604968, 2.002185, 15.770731], [3.691995, 5.00352, 16.674459], [2.090098, 3.029319, 17.702375], [0.503879, 1.00532, 0.038362], [3.674178, 4.023712, 1.012853], [2.087562, 2.005373, 2.023422], [2.086885, 5.030184, 3.048446], [3.60206, 3.02403, 3.962979], [1.140284, 2.003644, 13.304003], [2.653464, -0.00771, 12.398124], [2.657404, 3.02257, 11.365751], [1.076072, 0.998983, 10.360445], [8.999128, 9.029539, 9.382747], [2.659857, 2.000265, 8.373237], [1.077763, 0.014755, 7.347942], [1.144465, 3.020672, 6.432805], [2.37534, 0.988911, 5.200378], [3.968659, 9.079363, 14.529723], [5.189932, 7.027857, 15.770006], [5.259304, -0.003047, 16.686517], [3.67851, 8.033513, 17.710163], [2.092611, 6.016044, 0.040766], [5.262039, 9.037637, 1.028051], [3.674173, 7.015448, 2.022688], [3.670233, 0.019376, 3.052318], [5.185902, 8.032345, 3.967546], [2.68953, 6.991892, 13.371887], [4.22805, 5.018887, 12.401259], [4.232011, 8.028782, 11.381266], [2.657766, 6.015111, 10.370551], [1.075311, 4.019945, 9.379736], [4.242807, 7.012068, 8.375917], [2.660487, 5.026247, 7.349798], [2.729128, 8.030224, 6.434361], [3.959162, 5.997388, 5.199143], [5.538694, 4.041769, 14.541823], [6.77614, 2.006157, 15.770209], [6.856963, 5.018073, 16.673184], [5.262168, 3.022263, 17.707498], [3.672694, 1.002403, 0.037949], [6.843186, 4.025803, 1.013723], [5.256326, 2.006297, 2.027356], [5.25526, 5.030203, 3.049538], [6.771999, 3.024379, 3.96293], [4.305801, 2.00754, 13.303171], [5.824493, -0.000324, 12.392567], [5.824795, 3.022718, 11.365685], [4.243393, 1.000624, 10.360839], [2.660431, 9.028251, 9.385792], [5.828086, 2.000839, 8.372966], [4.245301, 0.014805, 7.348313], [4.312185, 3.020919, 6.434119], [5.543867, 0.990535, 5.201904], [7.125553, 9.050954, 14.538654], [8.385743, 7.028564, 15.7677], [8.430924, -0.001318, 16.6811], [6.845679, 8.036197, 17.707129], [5.259635, 6.016274, 0.034766], [8.421709, 9.038262, 1.02493], [6.842637, 7.013945, 2.024091], [6.838712, 0.019452, 3.051602], [8.3553, 8.033418, 3.966195], [5.884558, 7.013704, 13.303163], [7.402727, 5.006423, 12.388161], [7.40647, 8.034454, 11.362064], [5.824146, 6.013574, 10.360168], [4.243455, 4.021656, 9.382631], [7.412023, 7.011493, 8.372759], [5.828683, 5.026109, 7.347246], [5.897373, 8.030726, 6.435381], [7.128586, 5.998374, 5.199134], [8.712819, 4.046254, 14.540821], [0.437425, 2.005987, 15.771162], [0.53422, 5.034353, 16.655202], [8.427798, 3.024864, 17.706428], [6.842792, 1.007744, 0.039897], [0.504493, 4.026744, 1.008014], [8.425419, 2.006479, 2.026791], [8.425535, 5.03083, 3.048379], [0.435283, 3.02507, 3.961433], [7.477505, 2.003978, 13.301707], [8.996281, -0.004716, 12.396198], [8.994527, 3.019649, 11.364224], [7.412167, 1.001685, 10.356753], [5.826053, 9.030299, 9.382703], [8.998084, 2.000282, 8.372531], [7.414593, 0.014909, 7.346404], [7.481115, 3.02102, 6.433786], [8.71427, 0.991008, 5.20136], [0.793306, 9.035549, 14.538741], [2.068418, 7.027299, 15.829277], [2.090104, -0.013615, 16.676499], [0.505616, 8.040399, 17.713468], [8.432304, 6.017099, 0.031085], [2.08794, 9.033591, 1.016123], [0.504045, 7.016191, 2.021841], [0.501881, 0.019582, 3.051586], [2.018273, 8.03258, 3.963234], [9.034054, 7.009482, 13.28567], [1.064151, 5.008319, 12.388648], [1.076634, 8.025839, 11.374967], [8.995145, 6.010959, 10.354655], [7.411943, 4.020537, 9.379197], [1.075943, 7.010995, 8.374294], [8.998379, 5.025579, 7.345477], [9.06718, 8.030773, 6.434846], [0.791396, 5.998835, 5.198572]]}, "relaxed_by_dft_angstrom": {"symbols": ["W", "W", "W", "W", "W", "W", "W", "W", "W", "W", "W", "W", "W", "W", "W", "W", "W", "W", "W", "W", "W", "W", "W", "W", "W", "W", "W", "W", "W", "W", "W", "W", "W", "W", "W", "W", "W", "W", "W", "W", "W", "W", "W", "W", "W", "W", "W", "W", "W", "W", "W", "W", "W", "W", "W", "W", "W", "W", "W", "W", "W", "W", "W", "W", "W", "W", "W", "W", "W", "W", "W", "W", "W", "W", "W", "W", "W", "W", "W", "W", "W", "W", "W", "W", "W", "W", "W", "W", "W", "W", "W", "Os", "W", "W", "W", "W", "W", "W", "W", "W", "W", "W", "W", "W", "W", "W", "W", "W"], "cell": [[9.5064, 0.0, 0.0], [0.0, 10.020625, 0.0], [0.0, 0.0, 18.675206]], "positions": [[2.363248, 4.057303, 14.553928], [3.601068, 2.002829, 15.768223], [3.688138, 5.000491, 16.683693], [2.079884, 3.027372, 17.701438], [0.497738, 1.00542, 0.038567], [3.666316, 4.0224, 1.015498], [2.080311, 2.003971, 2.024008], [2.082505, 5.029781, 3.045053], [3.595783, 3.022465, 3.964908], [1.149133, 2.008656, 13.304827], [2.658099, -0.00739, 12.394945], [2.664491, 3.022117, 11.365015], [1.082986, 1.000103, 10.360262], [9.005458, 9.030247, 9.38351], [2.667849, 2.00043, 8.372558], [1.083339, 0.015813, 7.347826], [1.153122, 3.01993, 6.432089], [2.37452, 0.985467, 5.200768], [3.977928, 9.089046, 14.517519], [5.181798, 7.028219, 15.768756], [5.25327, -0.002731, 16.690306], [3.66767, 8.034367, 17.703393], [2.086912, 6.015535, 0.039793], [5.254284, 9.035172, 1.027007], [3.667489, 7.014955, 2.022251], [3.662479, 0.018876, 3.050988], [5.174371, 8.030131, 3.973167], [2.689262, 6.998411, 13.361667], [4.231861, 5.018016, 12.40311], [4.241465, 8.028733, 11.378675], [2.665201, 6.014118, 10.36902], [1.082829, 4.020293, 9.377771], [4.25125, 7.012708, 8.375285], [2.666577, 5.026595, 7.350404], [2.735868, 8.030232, 6.433792], [3.956674, 5.992503, 5.197027], [5.533915, 4.042385, 14.543899], [6.77017, 2.005163, 15.769243], [6.852392, 5.019066, 16.674988], [5.253585, 3.02311, 17.706318], [3.664524, 1.000178, 0.036277], [6.836873, 4.02455, 1.014736], [5.249774, 2.005219, 2.028417], [5.251232, 5.028249, 3.050814], [6.766286, 3.01997, 3.963437], [4.309709, 2.011724, 13.302879], [5.830268, 0.000468, 12.393499], [5.833036, 3.022892, 11.365652], [4.251077, 1.003063, 10.359968], [2.666533, 9.029856, 9.384229], [5.836584, 2.000515, 8.371344], [4.251856, 0.01526, 7.348771], [4.3197, 3.019971, 6.433226], [5.54421, 0.984233, 5.200472], [7.125948, 9.052531, 14.54002], [8.371099, 7.027493, 15.770758], [8.425709, -0.002583, 16.680851], [6.836055, 8.034466, 17.70626], [5.252289, 6.014864, 0.036255], [8.415715, 9.037911, 1.023512], [6.83545, 7.013189, 2.027495], [6.831617, 0.019736, 3.047606], [8.346772, 8.033811, 3.970049], [5.890323, 7.011483, 13.302217], [7.409895, 5.006397, 12.390974], [7.415906, 8.034762, 11.366409], [5.830829, 6.013701, 10.361838], [4.2511, 4.023187, 9.383032], [7.419527, 7.012032, 8.373932], [5.834413, 5.026634, 7.347578], [5.90358, 8.0299, 6.436241], [7.126503, 5.994281, 5.198169], [8.710597, 4.046596, 14.543636], [0.43088, 2.005037, 15.771769], [0.542845, 5.046937, 16.652007], [8.420113, 3.024354, 17.703986], [6.837367, 1.007789, 0.036951], [0.497437, 4.027938, 1.007626], [8.419458, 2.005745, 2.026495], [8.42006, 5.0293, 3.04921], [0.429297, 3.023443, 3.963226], [7.483822, 2.006021, 13.302943], [9.004365, -0.004165, 12.398526], [9.001165, 3.019427, 11.36539], [7.418858, 1.001519, 10.357503], [5.833776, 9.03143, 9.383217], [9.005053, 2.000271, 8.372478], [7.420982, 0.015939, 7.345115], [7.488586, 3.023176, 6.433807], [8.710371, 0.987891, 5.199327], [0.79137, 9.029162, 14.541137], [2.07953, 7.038962, 15.831196], [2.081974, -0.009043, 16.677088], [0.496178, 8.040986, 17.714616], [8.427786, 6.017396, 0.030901], [2.080204, 9.031056, 1.014812], [0.497545, 7.014888, 2.023465], [0.49367, 0.018857, 3.050346], [2.007713, 8.03175, 3.967046], [9.043561, 7.001086, 13.290059], [1.069276, 5.003937, 12.381523], [1.081819, 8.027674, 11.3752], [9.00068, 6.01119, 10.354994], [7.41903, 4.020888, 9.380075], [1.083618, 7.01128, 8.373625], [9.0038, 5.026714, 7.345825], [9.074053, 8.028849, 6.434705], [0.791432, 5.995946, 5.199772]]}}, {"cell": "Σ5(310) tilt boundary with one Os", "site": "in place of one W, 0.1 Å from site 3, 13 neighbours at 2.68–3.18 Å and the next at 4.14", "energy_from_the_grain_eV": -0.632, "k_mesh": [4, 3, 2], "energy_eV": -1123879.8835263695, "stress_GPa": [[5.7798, -0.0345, -0.0103], [-0.0345, 3.7572, 0.2035], [-0.0103, 0.2035, 0.4865]], "total_site_moment_bohr_magnetons": 0.0, "start_made_by": "relaxation in the learned potential PET-OMat", "start_angstrom": {"symbols": ["W", "W", "W", "W", "W", "W", "W", "W", "W", "W", "W", "W", "W", "W", "W", "W", "W", "W", "W", "W", "W", "W", "W", "W", "W", "W", "W", "W", "W", "W", "W", "W", "W", "W", "W", "W", "W", "W", "W", "W", "W", "W", "W", "W", "W", "W", "W", "W", "W", "W", "W", "W", "W", "W", "W", "W", "W", "W", "W", "W", "W", "Os", "W", "W", "W", "W", "W", "W", "W", "W", "W", "W", "W", "W", "W", "W", "W", "W", "W", "W", "W", "W", "W", "W", "W", "W", "W", "W", "W", "W", "W", "W", "W", "W", "W", "W", "W", "W", "W", "W", "W", "W", "W", "W", "W", "W", "W", "W"], "cell": [[9.5064, 0.0, 0.0], [0.0, 10.020625, 0.0], [0.0, 0.0, 18.675206]], "positions": [[2.374296, 4.041204, 14.539866], [3.597065, 2.010865, 15.771645], [3.663097, 5.015453, 16.685128], [2.078097, 3.032458, 17.712225], [0.49022, 1.011296, 0.04311], [3.658665, 4.036583, 1.02177], [2.073982, 2.009931, 2.028355], [2.079665, 5.035275, 3.057409], [3.597158, 3.018283, 3.961984], [1.152998, 2.002658, 13.304984], [2.669124, -0.002964, 12.390732], [2.671891, 3.01895, 11.364624], [1.088769, 0.998716, 10.35646], [9.011121, 9.025168, 9.379248], [2.673684, 1.996252, 8.368391], [1.083443, 0.009023, 7.34453], [1.157305, 3.017843, 6.430593], [2.380817, 0.981813, 5.199571], [3.959412, 9.05117, 14.537772], [5.182085, 7.021368, 15.773111], [5.246796, 0.004418, 16.687486], [3.659547, 8.038646, 17.707883], [2.074858, 6.023801, 0.047317], [5.242249, 9.040148, 1.017028], [3.659765, 7.025038, 2.037333], [3.670952, 0.027231, 3.046009], [5.17877, 8.055307, 3.976361], [2.737822, 7.012541, 13.304997], [4.25394, 5.006157, 12.390363], [4.255837, 8.029436, 11.366825], [2.672498, 6.007143, 10.358772], [1.089789, 4.015176, 9.37754], [4.252743, 7.00269, 8.377219], [2.675029, 5.017954, 7.345563], [2.734656, 8.025285, 6.436984], [3.962117, 6.003467, 5.200349], [5.543678, 4.041459, 14.539796], [6.765538, 2.011375, 15.773012], [6.831779, 5.015886, 16.6885], [5.247254, 3.032886, 17.711862], [3.661339, 1.011153, 0.041796], [6.829735, 4.030698, 1.02532], [5.232799, 2.026662, 2.017905], [5.253347, 5.035408, 3.063769], [6.762768, 2.995351, 3.95813], [4.322146, 2.002677, 13.305475], [5.838116, -0.003197, 12.390946], [5.840814, 3.018415, 11.364615], [4.257259, 0.998183, 10.35787], [2.671848, 9.025806, 9.381808], [5.842516, 1.994362, 8.367708], [4.254027, 0.008802, 7.348546], [4.334067, 3.00381, 6.42325], [5.566511, 0.922481, 5.200332], [7.127462, 9.052165, 14.539903], [8.349555, 7.021352, 15.772919], [8.41546, 0.005141, 16.68587], [6.831299, 8.043699, 17.714365], [5.244414, 6.025416, 0.048833], [8.425914, 9.034638, 1.006953], [6.825215, 7.029786, 2.030911], [6.821926, 0.047351, 2.998724], [8.304999, 8.075942, 3.971502], [5.906735, 7.012091, 13.30588], [7.423118, 5.006126, 12.390264], [7.424916, 8.029292, 11.367014], [5.842196, 6.006979, 10.359149], [4.25895, 4.013766, 9.377238], [7.425929, 7.003945, 8.375083], [5.84175, 5.016381, 7.345955], [5.893341, 8.016099, 6.443643], [7.13122, 6.005326, 5.199551], [8.711739, 4.041738, 14.53995], [0.426771, 2.011364, 15.771658], [0.494251, 5.015965, 16.685768], [8.416294, 3.032039, 17.713596], [6.829614, 1.011975, 0.044358], [0.492926, 4.036105, 1.022785], [8.417409, 2.01478, 2.023033], [8.415064, 5.039273, 3.063494], [0.419022, 3.017449, 3.96482], [7.490701, 2.002901, 13.305866], [9.006766, -0.003105, 12.390278], [9.009698, 3.019095, 11.364745], [7.42666, 0.997973, 10.357172], [5.841669, 9.024866, 9.381503], [9.010361, 1.995698, 8.369155], [7.420827, 0.004562, 7.345734], [7.495024, 3.012959, 6.423775], [8.720527, 0.977504, 5.221032], [0.790455, 9.051547, 14.537714], [2.013316, 7.020291, 15.77257], [2.078011, 0.004837, 16.685078], [0.494934, 8.039187, 17.709769], [8.413066, 6.023655, 0.048328], [2.07943, 9.039209, 1.022917], [0.483024, 7.028036, 2.041446], [0.482651, 0.027887, 3.046309], [2.000522, 8.04654, 3.970079], [9.075106, 7.01262, 13.305899], [1.084952, 5.006373, 12.390751], [1.086835, 8.029641, 11.366052], [9.011352, 6.007555, 10.358384], [7.427394, 4.01388, 9.377234], [1.086057, 7.005635, 8.371451], [9.010164, 5.019791, 7.345323], [9.069908, 8.022326, 6.42489], [0.791193, 5.996825, 5.201153]]}, "relaxed_by_dft_angstrom": {"symbols": ["W", "W", "W", "W", "W", "W", "W", "W", "W", "W", "W", "W", "W", "W", "W", "W", "W", "W", "W", "W", "W", "W", "W", "W", "W", "W", "W", "W", "W", "W", "W", "W", "W", "W", "W", "W", "W", "W", "W", "W", "W", "W", "W", "W", "W", "W", "W", "W", "W", "W", "W", "W", "W", "W", "W", "W", "W", "W", "W", "W", "W", "Os", "W", "W", "W", "W", "W", "W", "W", "W", "W", "W", "W", "W", "W", "W", "W", "W", "W", "W", "W", "W", "W", "W", "W", "W", "W", "W", "W", "W", "W", "W", "W", "W", "W", "W", "W", "W", "W", "W", "W", "W", "W", "W", "W", "W", "W", "W"], "cell": [[9.5064, 0.0, 0.0], [0.0, 10.020625, 0.0], [0.0, 0.0, 18.675206]], "positions": [[2.373184, 4.047862, 14.540496], [3.591999, 2.010709, 15.76968], [3.661664, 5.015559, 16.686488], [2.073755, 3.034, 17.709323], [0.487272, 1.013198, 0.0431], [3.655697, 4.037628, 1.022684], [2.068358, 2.009405, 2.025872], [2.076573, 5.034134, 3.060048], [3.5943, 3.017089, 3.962731], [1.158862, 2.005122, 13.306336], [2.672293, -0.002736, 12.39081], [2.675554, 3.019745, 11.363389], [1.091857, 1.000417, 10.356881], [9.014558, 9.026477, 9.380744], [2.678106, 1.996608, 8.365415], [1.085343, 0.009779, 7.345035], [1.160145, 3.014092, 6.427844], [2.387865, 0.976463, 5.197534], [3.960442, 9.055374, 14.535986], [5.178679, 7.021836, 15.773601], [5.24144, 0.005494, 16.690564], [3.654402, 8.040213, 17.707776], [2.070819, 6.023699, 0.049514], [5.242983, 9.045133, 1.02377], [3.660086, 7.0259, 2.03718], [3.676999, 0.028274, 3.046649], [5.17488, 8.048947, 3.980587], [2.742384, 7.013659, 13.309346], [4.256675, 5.005788, 12.389424], [4.257988, 8.029479, 11.36826], [2.675886, 6.007672, 10.356616], [1.092985, 4.016162, 9.374025], [4.254086, 7.000959, 8.375738], [2.676896, 5.015971, 7.338691], [2.729801, 8.026344, 6.437416], [3.960489, 6.00649, 5.204205], [5.541932, 4.04454, 14.539585], [6.760977, 2.010064, 15.774543], [6.829477, 5.01707, 16.687471], [5.242922, 3.034417, 17.710881], [3.658047, 1.013962, 0.041936], [6.825797, 4.035894, 1.026003], [5.22907, 2.031487, 2.016249], [5.251887, 5.034473, 3.063514], [6.7562, 2.981953, 3.957547], [4.326807, 2.005332, 13.305393], [5.841149, -0.003378, 12.39101], [5.844879, 3.019215, 11.363882], [4.259249, 0.999264, 10.358752], [2.673851, 9.025897, 9.382533], [5.845683, 1.994491, 8.367792], [4.255304, 0.008447, 7.353919], [4.339375, 2.995213, 6.41657], [5.584945, 0.892153, 5.209948], [7.126513, 9.054117, 14.539401], [8.347627, 7.021551, 15.772005], [8.410562, 0.005835, 16.686984], [6.826152, 8.044275, 17.713611], [5.239491, 6.027621, 0.048612], [8.423273, 9.033602, 1.007356], [6.824178, 7.035554, 2.033233], [6.835053, 0.055058, 2.978136], [8.306116, 8.069487, 3.981815], [5.909726, 7.012286, 13.30706], [7.425536, 5.005601, 12.388653], [7.428339, 8.029473, 11.36904], [5.844585, 6.007389, 10.359228], [4.261194, 4.015043, 9.373602], [7.427703, 7.002953, 8.377371], [5.84343, 5.015787, 7.343403], [5.891799, 8.017408, 6.449945], [7.127579, 6.012896, 5.191966], [8.710292, 4.045618, 14.539833], [0.420947, 2.011814, 15.769771], [0.491222, 5.016713, 16.685951], [8.411264, 3.031751, 17.713022], [6.827635, 1.013836, 0.043686], [0.490472, 4.037403, 1.023858], [8.411794, 2.013697, 2.026087], [8.410298, 5.03579, 3.062357], [0.415731, 3.012981, 3.965151], [7.495334, 2.005283, 13.307637], [9.009812, -0.002646, 12.391068], [9.012824, 3.019362, 11.36504], [7.429244, 0.999132, 10.358535], [5.844189, 9.02441, 9.383618], [9.013494, 1.997575, 8.369361], [7.420956, 0.00318, 7.350735], [7.494884, 3.010233, 6.425454], [8.72066, 0.969054, 5.215607], [0.790078, 9.050229, 14.535514], [2.00997, 7.02102, 15.77682], [2.07351, 0.006668, 16.683283], [0.490732, 8.040804, 17.709485], [8.407566, 6.025969, 0.047781], [2.07773, 9.040014, 1.022879], [0.480852, 7.026704, 2.041635], [0.483007, 0.025077, 3.045015], [2.002734, 8.043005, 3.96826], [9.077691, 7.011982, 13.305525], [1.088113, 5.005741, 12.387938], [1.090834, 8.029846, 11.366968], [9.013724, 6.008573, 10.357145], [7.429222, 4.014345, 9.376041], [1.089412, 7.005159, 8.371265], [9.010801, 5.019525, 7.342015], [9.061706, 8.02283, 6.42836], [0.793456, 6.000417, 5.202596]]}}, {"cell": "Σ5(310) tilt boundary with one Os", "site": "in place of one W, 0.1 Å from site 2, 14 neighbours at 2.64–3.37 Å and the next at 4.22", "energy_from_the_grain_eV": -0.57, "k_mesh": [4, 3, 2], "energy_eV": -1123879.820572447, "stress_GPa": [[5.6652, 0.0, 0.0461], [0.0, 3.6659, 0.0], [0.0461, 0.0, 0.6955]], "total_site_moment_bohr_magnetons": 0.0, "start_made_by": "relaxation in the learned potential PET-OMat", "start_angstrom": {"symbols": ["W", "W", "W", "W", "W", "W", "W", "W", "W", "W", "W", "W", "W", "W", "W", "W", "W", "W", "W", "W", "W", "W", "W", "W", "W", "W", "W", "W", "W", "W", "W", "W", "W", "W", "W", "W", "W", "W", "W", "W", "W", "W", "W", "W", "W", "W", "W", "W", "W", "W", "W", "W", "W", "W", "W", "W", "W", "W", "W", "W", "W", "W", "W", "W", "W", "W", "W", "W", "W", "W", "W", "Os", "W", "W", "W", "W", "W", "W", "W", "W", "W", "W", "W", "W", "W", "W", "W", "W", "W", "W", "W", "W", "W", "W", "W", "W", "W", "W", "W", "W", "W", "W", "W", "W", "W", "W", "W", "W"], "cell": [[9.5064, 0.0, 0.0], [0.0, 10.020625, 0.0], [0.0, 0.0, 18.675206]], "positions": [[2.374177, 4.039346, 14.537868], [3.597749, 2.00543, 15.77088], [3.66442, 5.010253, 16.684774], [2.079472, 3.024477, 17.712192], [0.493513, 1.003218, 0.044388], [3.662469, 4.021455, 1.019901], [2.079455, 2.002043, 2.029806], [2.080423, 5.029861, 3.054734], [3.599449, 3.028816, 3.96706], [1.150605, 2.00543, 13.304857], [2.668249, -8.6e-05, 12.388913], [2.668881, 3.024477, 11.363545], [1.086657, 1.004136, 10.357625], [9.008288, 9.033587, 9.377734], [2.668898, 2.002043, 8.370725], [1.082905, 0.019894, 7.345034], [1.148906, 3.028816, 6.433472], [2.374177, 0.991168, 5.200265], [3.958856, 9.051118, 14.537793], [5.18143, 7.016463, 15.77178], [5.249391, -2.6e-05, 16.686221], [3.663296, 8.034393, 17.712051], [2.076459, 6.01485, 0.045032], [5.246465, 9.033587, 1.022798], [3.661918, 7.012048, 2.032016], [3.66545, 0.019894, 3.055497], [5.177376, 8.033149, 3.962458], [2.736196, 7.016783, 13.304073], [4.25287, 5.010442, 12.390693], [4.254144, 8.034033, 11.362071], [2.671894, 6.01485, 10.3555], [1.085884, 4.021455, 9.380631], [4.26196, 7.01302, 8.362923], [2.667932, 5.029861, 7.345797], [2.735757, 8.030867, 6.43255], [3.972872, 6.002379, 5.210306], [5.543336, 4.039884, 14.538056], [6.766665, 2.005918, 15.771771], [6.833202, 5.010377, 16.687121], [5.248888, 3.024594, 17.712825], [3.661696, 1.004136, 0.042907], [6.833784, 4.024709, 1.02834], [5.248754, 2.00561, 2.03233], [5.248267, 5.034433, 3.064136], [6.763027, 3.026445, 3.969007], [4.320495, 2.005419, 13.304374], [5.8371, -0.000518, 12.387776], [5.837415, 3.024653, 11.362381], [4.25484, 1.003218, 10.356144], [2.671759, 9.032191, 9.375486], [5.838175, 2.006231, 8.367963], [4.252319, 0.016838, 7.340615], [4.322669, 3.028127, 6.436156], [5.542932, 0.991372, 5.20103], [7.127377, 9.051379, 14.537868], [8.35005, 7.016594, 15.772351], [8.417655, -0.000518, 16.687961], [6.832563, 8.034731, 17.712378], [5.245785, 6.01342, 0.046175], [8.414901, 9.032278, 1.028779], [6.828658, 7.017346, 2.026252], [6.836986, 0.01695, 3.059542], [8.328311, 8.021574, 3.97585], [5.904704, 7.016594, 13.303387], [7.421552, 5.010377, 12.388616], [7.422191, 8.034731, 11.363359], [5.838557, 6.013284, 10.352742], [4.251929, 4.021541, 9.380173], [7.426095, 7.017346, 8.374279], [5.846126, 5.033259, 7.330112], [5.926443, 8.021574, 6.424682], [7.127377, 5.941328, 5.200265], [8.711419, 4.039884, 14.537681], [0.427859, 2.005419, 15.771364], [0.495485, 5.010442, 16.685043], [8.417338, 3.024653, 17.713356], [6.831069, 1.004758, 0.045409], [0.496424, 4.021541, 1.020359], [8.416579, 2.006231, 2.032568], [8.408629, 5.033259, 3.070419], [0.425685, 3.028127, 3.964375], [7.48809, 2.005918, 13.303967], [9.005363, -2.6e-05, 12.389516], [9.005866, 3.024594, 11.362912], [7.423684, 1.004758, 10.355123], [5.839852, 9.032278, 9.371753], [9.005999, 2.00561, 8.368201], [7.417768, 0.01695, 7.340989], [7.491727, 3.026445, 6.431524], [8.711822, 0.991372, 5.199501], [0.789498, 9.051118, 14.537944], [2.012158, 7.016783, 15.771665], [2.080105, -8.6e-05, 16.686824], [0.49421, 8.034033, 17.713666], [8.416197, 6.013284, 0.04779], [2.076594, 9.032191, 1.025046], [0.486393, 7.01302, 2.037608], [0.496035, 0.016838, 3.059916], [2.012597, 8.030867, 3.967981], [9.073324, 7.016463, 13.303958], [1.083935, 5.010253, 12.390963], [1.085058, 8.034393, 11.363686], [9.008968, 6.01342, 10.354357], [7.42097, 4.024709, 9.372192], [1.086436, 7.012048, 8.368515], [9.006488, 5.034433, 7.336395], [9.077378, 8.033149, 6.438073], [0.775483, 6.002379, 5.190225]]}, "relaxed_by_dft_angstrom": {"symbols": ["W", "W", "W", "W", "W", "W", "W", "W", "W", "W", "W", "W", "W", "W", "W", "W", "W", "W", "W", "W", "W", "W", "W", "W", "W", "W", "W", "W", "W", "W", "W", "W", "W", "W", "W", "W", "W", "W", "W", "W", "W", "W", "W", "W", "W", "W", "W", "W", "W", "W", "W", "W", "W", "W", "W", "W", "W", "W", "W", "W", "W", "W", "W", "W", "W", "W", "W", "W", "W", "W", "W", "Os", "W", "W", "W", "W", "W", "W", "W", "W", "W", "W", "W", "W", "W", "W", "W", "W", "W", "W", "W", "W", "W", "W", "W", "W", "W", "W", "W", "W", "W", "W", "W", "W", "W", "W", "W", "W"], "cell": [[9.5064, 0.0, 0.0], [0.0, 10.020625, 0.0], [0.0, 0.0, 18.675206]], "positions": [[2.374177, 4.041759, 14.537869], [3.592703, 2.005786, 15.771264], [3.659793, 5.009894, 16.685723], [2.074605, 3.0242, 17.712432], [0.488936, 1.004692, 0.044956], [3.660036, 4.022295, 1.022677], [2.076172, 2.001928, 2.030574], [2.080171, 5.030601, 3.058482], [3.600419, 3.028134, 3.968552], [1.155651, 2.005786, 13.304473], [2.672986, 0.000506, 12.387444], [2.673749, 3.0242, 11.363305], [1.090709, 1.006412, 10.357051], [9.012686, 9.035181, 9.376971], [2.672182, 2.001928, 8.369957], [1.085497, 0.019286, 7.344611], [1.147935, 3.028134, 6.431979], [2.374177, 0.990068, 5.200266], [3.95952, 9.05164, 14.537673], [5.175617, 7.015847, 15.772323], [5.24499, -0.000256, 16.68771], [3.658292, 8.034874, 17.711229], [2.07319, 6.015688, 0.046883], [5.242068, 9.035181, 1.023561], [3.657663, 7.012634, 2.031421], [3.662857, 0.019286, 3.05592], [5.167353, 8.035367, 3.965672], [2.740981, 7.016821, 13.303482], [4.257355, 5.010829, 12.389668], [4.259512, 8.034469, 11.363619], [2.675164, 6.015688, 10.353648], [1.088318, 4.022295, 9.377854], [4.265351, 7.012269, 8.363262], [2.668183, 5.030601, 7.342049], [2.73652, 8.029909, 6.431428], [3.973745, 6.003629, 5.212953], [5.543666, 4.042905, 14.537093], [6.760535, 2.005988, 15.77123], [6.82896, 5.009357, 16.687456], [5.243643, 3.024756, 17.712234], [3.657645, 1.006412, 0.043481], [6.831539, 4.027085, 1.028951], [5.246276, 2.007982, 2.033935], [5.251985, 5.039105, 3.063033], [6.765342, 3.02506, 3.97147], [4.325542, 2.005654, 13.305331], [5.841711, -0.000781, 12.386357], [5.842411, 3.024539, 11.364342], [4.259418, 1.004692, 10.355575], [2.675201, 9.033378, 9.376756], [5.842127, 2.006098, 8.369873], [4.257507, 0.01552, 7.340485], [4.322573, 3.023904, 6.436791], [5.544897, 0.991928, 5.205085], [7.127377, 9.055252, 14.537869], [8.342554, 7.016952, 15.770146], [8.413043, -0.000781, 16.689381], [6.827579, 8.033655, 17.715325], [5.241663, 6.014992, 0.046719], [8.411194, 9.032731, 1.030686], [6.824321, 7.019287, 2.031349], [6.836125, 0.013918, 3.061238], [8.332196, 8.012076, 3.978516], [5.9122, 7.016952, 13.305591], [7.425794, 5.009357, 12.388281], [7.427175, 8.033655, 11.360412], [5.842823, 6.0141, 10.353792], [4.254178, 4.020915, 9.380092], [7.430433, 7.019287, 8.369182], [5.848043, 5.032613, 7.336925], [5.922558, 8.012076, 6.422015], [7.127377, 5.920127, 5.200266], [8.711088, 4.042905, 14.538644], [0.422812, 2.005654, 15.770406], [0.490999, 5.010829, 16.686069], [8.412343, 3.024539, 17.711395], [6.826845, 1.006278, 0.046114], [0.494176, 4.020915, 1.020439], [8.412627, 2.006098, 2.030658], [8.406711, 5.032613, 3.063606], [0.425781, 3.023904, 3.96374], [7.494219, 2.005988, 13.304507], [9.009764, -0.000256, 12.388028], [9.011111, 3.024756, 11.363503], [7.427909, 1.006278, 10.354417], [5.84356, 9.032731, 9.369845], [9.008478, 2.007982, 8.366597], [7.418629, 0.013918, 7.339293], [7.489412, 3.02506, 6.429062], [8.709857, 0.991928, 5.195446], [0.788834, 9.05164, 14.538065], [2.007373, 7.016821, 15.772256], [2.075368, 0.000506, 16.688293], [0.488842, 8.034469, 17.712119], [8.411931, 6.0141, 0.046739], [2.073153, 9.033378, 1.023775], [0.483003, 7.012269, 2.037269], [0.490847, 0.01552, 3.060047], [2.011834, 8.029909, 3.969103], [9.079137, 7.015847, 13.303414], [1.088561, 5.009894, 12.390014], [1.090062, 8.034874, 11.364508], [9.013091, 6.014992, 10.353812], [7.423215, 4.027085, 9.371581], [1.090691, 7.012634, 8.36911], [9.002769, 5.039105, 7.337499], [9.087401, 8.035367, 6.434859], [0.774609, 6.003629, 5.187579]]}}, {"cell": "clean Σ5(210) tilt boundary", "k_mesh": [4, 5, 2], "energy_eV": -873348.3189772194, "stress_GPa": [[3.3706, -0.0, -0.0], [-0.0, 5.5311, -0.2072], [-0.0, -0.2072, -0.4242]], "total_site_moment_bohr_magnetons": 0.0, "start_made_by": "relaxation in the learned potential PET-OMat", "start_angstrom": {"symbols": ["W", "W", "W", "W", "W", "W", "W", "W", "W", "W", "W", "W", "W", "W", "W", "W", "W", "W", "W", "W", "W", "W", "W", "W", "W", "W", "W", "W", "W", "W", "W", "W", "W", "W", "W", "W", "W", "W", "W", "W", "W", "W", "W", "W", "W", "W", "W", "W", "W", "W", "W", "W", "W", "W", "W", "W", "W", "W", "W", "W", "W", "W", "W", "W", "W", "W", "W", "W", "W", "W", "W", "W", "W", "W", "W", "W", "W", "W", "W", "W", "W", "W", "W", "W"], "cell": [[9.5064, 0.0, 0.0], [0.0, 7.085652, -0.0], [0.0, 3.306638, 20.520443]], "positions": [[3.970209, 3.600212, 15.519647], [0.779628, 8.123897, 16.835357], [2.358479, 5.814654, 17.08991], [0.761426, 3.705088, 18.057112], [2.355851, 8.637612, 18.879548], [0.770476, 6.485884, 19.421484], [2.352271, 4.395196, 20.117152], [0.767871, 5.997324, 0.43363], [2.354876, 3.906635, 1.129298], [0.771451, 1.754907, 1.671234], [2.345826, 6.687431, 2.49367], [0.774079, 4.577866, 3.460872], [2.364028, 2.268622, 3.715425], [8.723409, 6.792307, 5.031135], [2.373225, 8.440734, 14.781387], [0.788469, 6.260238, 14.281491], [2.377151, 4.167662, 13.43645], [0.790632, 9.103131, 12.713477], [2.374877, 6.957608, 12.073892], [0.790309, 4.85036, 11.343354], [2.374733, 2.725587, 10.60598], [0.790333, 7.666932, 9.944802], [2.374709, 5.542159, 9.207428], [0.790477, 3.434911, 8.47689], [2.375032, 1.289388, 7.837305], [0.792751, 6.224857, 7.114332], [2.372869, 4.132281, 6.269291], [0.788825, 1.951785, 5.769395], [7.139009, 3.600212, 15.519647], [3.948428, 8.123897, 16.835357], [5.527279, 5.814654, 17.08991], [3.930226, 3.705088, 18.057112], [5.524651, 8.637612, 18.879548], [3.939276, 6.485884, 19.421484], [5.521071, 4.395196, 20.117152], [3.936671, 5.997324, 0.43363], [5.523676, 3.906635, 1.129298], [3.940251, 1.754907, 1.671234], [5.514626, 6.687431, 2.49367], [3.942879, 4.577866, 3.460872], [5.532828, 2.268622, 3.715425], [2.385809, 6.792307, 5.031135], [5.542025, 8.440734, 14.781387], [3.957269, 6.260238, 14.281491], [5.545951, 4.167662, 13.43645], [3.959432, 9.103131, 12.713477], [5.543677, 6.957608, 12.073892], [3.959109, 4.85036, 11.343354], [5.543533, 2.725587, 10.60598], [3.959133, 7.666932, 9.944802], [5.543509, 5.542159, 9.207428], [3.959277, 3.434911, 8.47689], [5.543832, 1.289388, 7.837305], [3.961551, 6.224857, 7.114332], [5.541669, 4.132281, 6.269291], [3.957625, 1.951785, 5.769395], [0.801409, 3.600212, 15.519647], [7.117228, 8.123897, 16.835357], [8.696079, 5.814654, 17.08991], [7.099026, 3.705088, 18.057112], [8.693451, 8.637612, 18.879548], [7.108076, 6.485884, 19.421484], [8.689871, 4.395196, 20.117152], [7.105471, 5.997324, 0.43363], [8.692476, 3.906635, 1.129298], [7.109051, 1.754907, 1.671234], [8.683426, 6.687431, 2.49367], [7.111679, 4.577866, 3.460872], [8.701628, 2.268622, 3.715425], [5.554609, 6.792307, 5.031135], [8.710825, 8.440734, 14.781387], [7.126069, 6.260238, 14.281491], [8.714751, 4.167662, 13.43645], [7.128232, 9.103131, 12.713477], [8.712477, 6.957608, 12.073892], [7.127909, 4.85036, 11.343354], [8.712333, 2.725587, 10.60598], [7.127933, 7.666932, 9.944802], [8.712309, 5.542159, 9.207428], [7.128077, 3.434911, 8.47689], [8.712632, 1.289388, 7.837305], [7.130351, 6.224857, 7.114332], [8.710469, 4.132281, 6.269291], [7.126425, 1.951785, 5.769395]]}, "relaxed_by_dft_angstrom": {"symbols": ["W", "W", "W", "W", "W", "W", "W", "W", "W", "W", "W", "W", "W", "W", "W", "W", "W", "W", "W", "W", "W", "W", "W", "W", "W", "W", "W", "W", "W", "W", "W", "W", "W", "W", "W", "W", "W", "W", "W", "W", "W", "W", "W", "W", "W", "W", "W", "W", "W", "W", "W", "W", "W", "W", "W", "W", "W", "W", "W", "W", "W", "W", "W", "W", "W", "W", "W", "W", "W", "W", "W", "W", "W", "W", "W", "W", "W", "W", "W", "W", "W", "W", "W", "W"], "cell": [[9.5064, 0.0, 0.0], [0.0, 7.085652, 0.0], [0.0, 3.306638, 20.520443]], "positions": [[3.996915, 3.588903, 15.539296], [0.775267, 8.171619, 16.817255], [2.34788, 5.810677, 17.122332], [0.736823, 3.701571, 18.064305], [2.341086, 8.6205, 18.886133], [0.757346, 6.487982, 19.422564], [2.335511, 4.38627, 20.125752], [0.751111, 6.006249, 0.42503], [2.341746, 3.904537, 1.128218], [0.756686, 1.772019, 1.664649], [2.321223, 6.690948, 2.486477], [0.76348, 4.581842, 3.42845], [2.359667, 2.2209, 3.733527], [8.750115, 6.803617, 5.011486], [2.380183, 8.383916, 14.762069], [0.794782, 6.221426, 14.262288], [2.389247, 4.145923, 13.441897], [0.799712, 9.100869, 12.711982], [2.382005, 6.95183, 12.055969], [0.797826, 4.84338, 11.342468], [2.383155, 2.723658, 10.603787], [0.798755, 7.668861, 9.946995], [2.382226, 5.549139, 9.208314], [0.797605, 3.440689, 8.494813], [2.384112, 1.29165, 7.8388], [0.804847, 6.246596, 7.108885], [2.379182, 4.171093, 6.288494], [0.795783, 2.008603, 5.788713], [7.165715, 3.588903, 15.539296], [3.944067, 8.171619, 16.817255], [5.51668, 5.810677, 17.122332], [3.905623, 3.701571, 18.064305], [5.509886, 8.6205, 18.886133], [3.926146, 6.487982, 19.422564], [5.504311, 4.38627, 20.125752], [3.919911, 6.006249, 0.42503], [5.510546, 3.904537, 1.128218], [3.925486, 1.772019, 1.664649], [5.490023, 6.690948, 2.486477], [3.93228, 4.581842, 3.42845], [5.528467, 2.2209, 3.733527], [2.412515, 6.803617, 5.011486], [5.548983, 8.383916, 14.762069], [3.963582, 6.221426, 14.262288], [5.558047, 4.145923, 13.441897], [3.968512, 9.100869, 12.711982], [5.550805, 6.95183, 12.055969], [3.966626, 4.84338, 11.342468], [5.551955, 2.723658, 10.603787], [3.967555, 7.668861, 9.946995], [5.551026, 5.549139, 9.208314], [3.966405, 3.440689, 8.494813], [5.552912, 1.29165, 7.8388], [3.973647, 6.246596, 7.108885], [5.547982, 4.171093, 6.288494], [3.964583, 2.008603, 5.788713], [0.828115, 3.588903, 15.539296], [7.112867, 8.171619, 16.817255], [8.68548, 5.810677, 17.122332], [7.074423, 3.701571, 18.064305], [8.678686, 8.6205, 18.886133], [7.094946, 6.487982, 19.422564], [8.673111, 4.38627, 20.125752], [7.088711, 6.006249, 0.42503], [8.679346, 3.904537, 1.128218], [7.094286, 1.772019, 1.664649], [8.658823, 6.690948, 2.486477], [7.10108, 4.581842, 3.42845], [8.697267, 2.2209, 3.733527], [5.581315, 6.803617, 5.011486], [8.717783, 8.383916, 14.762069], [7.132382, 6.221426, 14.262288], [8.726847, 4.145923, 13.441897], [7.137312, 9.100869, 12.711982], [8.719605, 6.95183, 12.055969], [7.135426, 4.84338, 11.342468], [8.720755, 2.723658, 10.603787], [7.136355, 7.668861, 9.946995], [8.719826, 5.549139, 9.208314], [7.135205, 3.440689, 8.494813], [8.721712, 1.29165, 7.8388], [7.142447, 6.246596, 7.108885], [8.716782, 4.171093, 6.288494], [7.133383, 2.008603, 5.788713]]}}, {"cell": "Σ5(210) tilt boundary with one Os", "site": "in place of one W, 0.2 Å from site 2, 12 neighbours at 2.55–3.19 Å and the next at 4.21", "energy_from_the_grain_eV": -1.722, "k_mesh": [4, 5, 2], "energy_eV": -874349.6047323294, "stress_GPa": [[4.3357, 0.0059, 0.0095], [0.0059, 5.3375, 0.2789], [0.0095, 0.2789, 0.3087]], "total_site_moment_bohr_magnetons": 0.0, "start_made_by": "relaxation in the learned potential PET-OMat", "start_angstrom": {"symbols": ["W", "W", "W", "W", "W", "W", "W", "W", "W", "W", "W", "W", "W", "W", "W", "W", "W", "W", "W", "W", "W", "W", "W", "W", "W", "W", "W", "W", "W", "W", "W", "W", "W", "W", "W", "W", "W", "W", "W", "W", "W", "W", "W", "W", "W", "W", "W", "W", "W", "W", "W", "W", "W", "W", "W", "W", "W", "W", "W", "W", "W", "W", "W", "W", "W", "W", "W", "W", "Os", "W", "W", "W", "W", "W", "W", "W", "W", "W", "W", "W", "W", "W", "W", "W"], "cell": [[9.5064, 0.0, 0.0], [0.0, 7.085652, 0.0], [0.0, 3.306638, 20.520443]], "positions": [[3.980584, 3.586725, 15.544159], [0.77889, 8.178321, 16.828092], [2.358103, 5.819082, 17.128776], [0.755852, 3.715169, 18.077737], [2.352288, 8.634311, 18.896631], [0.769401, 6.502765, 19.446096], [2.351943, 4.40567, 20.135466], [0.764185, 6.027135, 0.44857], [2.348504, 3.927469, 1.143557], [0.76606, 1.797644, 1.697604], [2.352857, 6.736806, 2.47965], [0.764143, 4.650988, 3.489673], [2.368535, 2.28065, 3.737994], [8.733784, 6.836149, 5.034793], [2.375951, 8.368901, 14.766394], [0.791084, 6.207932, 14.26749], [2.381125, 4.126987, 13.444229], [0.793826, 9.079859, 12.712993], [2.376079, 6.929541, 12.057006], [0.792087, 4.81929, 11.340764], [2.377933, 2.697042, 10.60446], [0.793049, 7.641206, 9.940519], [2.377083, 5.521806, 9.204304], [0.792171, 3.408912, 8.488328], [2.377792, 1.262587, 7.834567], [0.79457, 6.215201, 7.089268], [2.36945, 4.139605, 6.294514], [0.781631, 1.989173, 5.760035], [7.146047, 3.585227, 15.549177], [3.949446, 8.181836, 16.82659], [5.528282, 5.819082, 17.128776], [3.929132, 3.714768, 18.07318], [5.525747, 8.634311, 18.896631], [3.94065, 6.502735, 19.433766], [5.522069, 4.40567, 20.135466], [3.937006, 6.024073, 0.428735], [5.532796, 3.927469, 1.143557], [3.939017, 1.799357, 1.676302], [5.505408, 6.736806, 2.47965], [3.943192, 4.619613, 3.438798], [5.530358, 2.28065, 3.737994], [2.383388, 6.819184, 5.010522], [5.545656, 8.368901, 14.766394], [3.96015, 6.208193, 14.268766], [5.55077, 4.126987, 13.444229], [3.962925, 9.07948, 12.712794], [5.545858, 6.929541, 12.057006], [3.961355, 4.82037, 11.340711], [5.546596, 2.697042, 10.60446], [3.962264, 7.64099, 9.940288], [5.545627, 5.521806, 9.204304], [3.960968, 3.409383, 8.494864], [5.548058, 1.262587, 7.834567], [3.965947, 6.213148, 7.092311], [5.550851, 4.139605, 6.294514], [3.960803, 1.984986, 5.780741], [0.815121, 3.585227, 15.549177], [7.120003, 8.178321, 16.828092], [8.696392, 5.817775, 17.137588], [7.102413, 3.715169, 18.077737], [8.692217, 8.634861, 18.902], [7.111899, 6.502765, 19.446096], [8.690206, 4.409324, 20.155153], [7.109828, 6.027135, 0.44857], [8.69385, 3.935467, 1.157417], [7.111975, 1.797644, 1.697604], [8.682332, 6.741754, 2.502022], [7.122241, 4.650988, 3.489673], [8.702646, 2.345403, 3.730046], [5.577781, 6.819184, 5.010522], [8.714003, 8.370181, 14.76635], [7.129217, 6.207932, 14.26749], [8.719147, 4.127623, 13.447371], [7.132025, 9.079859, 12.712993], [8.714168, 6.929753, 12.056814], [7.130624, 4.81929, 11.340764], [8.715464, 2.69754, 10.602878], [7.131479, 7.641206, 9.940519], [8.714555, 5.523273, 9.203681], [7.129766, 3.408912, 8.488328], [8.716125, 1.270216, 7.825327], [7.137324, 6.215201, 7.089268], [8.71335, 4.149579, 6.292437], [7.139976, 1.989173, 5.760035]]}, "relaxed_by_dft_angstrom": {"symbols": ["W", "W", "W", "W", "W", "W", "W", "W", "W", "W", "W", "W", "W", "W", "W", "W", "W", "W", "W", "W", "W", "W", "W", "W", "W", "W", "W", "W", "W", "W", "W", "W", "W", "W", "W", "W", "W", "W", "W", "W", "W", "W", "W", "W", "W", "W", "W", "W", "W", "W", "W", "W", "W", "W", "W", "W", "W", "W", "W", "W", "W", "W", "W", "W", "W", "W", "W", "W", "Os", "W", "W", "W", "W", "W", "W", "W", "W", "W", "W", "W", "W", "W", "W", "W"], "cell": [[9.5064, 0.0, 0.0], [0.0, 7.085652, 0.0], [0.0, 3.306638, 20.520443]], "positions": [[4.177514, 3.577236, 15.570979], [0.732899, 8.176409, 16.816312], [2.271671, 5.854113, 17.128772], [0.559859, 3.737069, 18.07579], [2.225451, 8.671901, 18.879193], [0.640023, 6.537328, 19.445297], [2.201306, 4.44086, 20.130092], [0.609426, 6.054798, 0.446204], [2.21951, 3.950233, 1.129324], [0.633389, 1.834613, 1.703927], [2.13628, 6.753463, 2.479692], [0.749654, 4.733904, 4.06525], [2.322427, 2.31789, 3.719141], [8.876338, 6.857035, 5.015064], [2.428269, 8.353527, 14.750757], [0.84515, 6.175231, 14.26747], [2.485027, 4.100173, 13.43783], [0.874686, 9.055772, 12.706328], [2.451791, 6.902333, 12.052872], [0.869502, 4.793996, 11.335511], [2.460946, 2.670495, 10.602201], [0.873384, 7.614127, 9.935689], [2.455328, 5.493774, 9.199579], [0.870964, 3.381954, 8.487377], [2.45905, 1.23748, 7.829371], [0.887598, 6.182231, 7.067533], [2.435835, 4.099345, 6.297122], [0.848163, 1.933977, 5.770388], [7.365632, 3.578621, 15.569271], [3.900563, 8.17523, 16.815634], [5.441351, 5.852421, 17.122914], [3.726613, 3.740991, 18.067535], [5.39328, 8.672832, 18.879085], [3.810943, 6.535087, 19.428231], [5.372282, 4.442876, 20.12828], [3.783038, 6.058581, 0.42219], [5.403809, 3.965811, 1.129297], [3.811618, 1.824556, 1.669899], [5.309565, 6.773927, 2.478063], [3.859219, 4.63996, 3.384488], [5.493817, 2.321958, 3.721188], [2.596339, 6.838067, 4.981654], [5.599464, 8.356494, 14.754944], [4.01455, 6.181701, 14.265895], [5.656064, 4.101298, 13.440264], [4.043981, 9.058522, 12.70714], [5.619884, 6.903988, 12.056543], [4.036583, 4.798072, 11.339147], [5.628378, 2.671284, 10.599869], [4.042901, 7.614659, 9.935622], [5.623111, 5.49873, 9.20409], [4.040006, 3.387113, 8.493531], [5.632682, 1.239451, 7.823763], [4.059895, 6.186478, 7.090489], [5.614548, 4.105137, 6.302162], [4.022025, 1.952134, 5.776992], [1.010693, 3.583952, 15.574652], [7.070565, 8.174508, 16.817925], [8.612689, 5.856061, 17.132849], [6.896909, 3.741175, 18.066218], [8.563013, 8.67433, 18.887897], [6.979658, 6.536621, 19.441284], [8.540616, 4.448392, 20.136016], [6.954359, 6.058039, 0.43827], [8.572499, 3.985745, 1.147919], [6.993355, 1.839955, 1.688316], [8.463789, 6.787326, 2.472947], [7.081383, 4.647207, 3.437213], [8.680928, 2.447354, 3.725861], [5.751513, 6.781731, 4.98462], [8.768263, 8.350442, 14.751949], [7.183018, 6.176982, 14.269408], [8.824721, 4.099577, 13.432882], [7.21361, 9.056574, 12.707997], [8.789025, 6.901984, 12.050731], [7.207038, 4.796091, 11.341053], [8.795915, 2.672399, 10.599714], [7.212017, 7.613907, 9.936516], [8.794582, 5.494925, 9.195228], [7.204921, 3.382259, 8.488615], [8.793346, 1.245492, 7.822103], [7.235522, 6.185694, 7.090023], [8.767113, 4.103613, 6.303148], [7.200808, 1.941899, 5.740117]]}}, {"cell": "Σ5(210) tilt boundary with one Os", "site": "in place of one W, 0.2 Å from site 4, 12 neighbours at 2.52–3.19 Å and the next at 4.06", "energy_from_the_grain_eV": -1.454, "k_mesh": [4, 5, 2], "energy_eV": -874349.3412514693, "stress_GPa": [[3.9101, -0.0208, -0.3633], [-0.0208, 5.4341, 0.4612], [-0.3633, 0.4612, -0.153]], "total_site_moment_bohr_magnetons": 0.0, "start_made_by": "relaxation in the learned potential PET-OMat", "start_angstrom": {"symbols": ["W", "W", "W", "Os", "W", "W", "W", "W", "W", "W", "W", "W", "W", "W", "W", "W", "W", "W", "W", "W", "W", "W", "W", "W", "W", "W", "W", "W", "W", "W", "W", "W", "W", "W", "W", "W", "W", "W", "W", "W", "W", "W", "W", "W", "W", "W", "W", "W", "W", "W", "W", "W", "W", "W", "W", "W", "W", "W", "W", "W", "W", "W", "W", "W", "W", "W", "W", "W", "W", "W", "W", "W", "W", "W", "W", "W", "W", "W", "W", "W", "W", "W", "W", "W"], "cell": [[9.5064, 0.0, 0.0], [0.0, 7.085652, 0.0], [0.0, 3.306638, 20.520443]], "positions": [[4.026955, 3.564475, 15.560224], [0.780645, 8.026482, 16.834684], [2.369814, 5.665904, 16.575791], [0.760331, 3.613293, 18.178054], [2.347887, 8.575706, 18.896084], [0.771849, 6.419134, 19.400191], [2.348185, 4.351454, 20.139436], [0.768205, 5.958725, 0.449484], [2.354368, 3.869908, 1.126607], [0.770216, 1.747052, 1.676996], [2.34831, 6.674441, 2.49105], [0.774391, 4.57342, 3.441398], [2.365069, 2.220012, 3.7463], [8.737167, 6.815476, 5.020778], [2.374001, 8.438454, 14.793729], [0.791349, 6.270391, 14.248305], [2.378099, 4.20184, 13.511753], [0.794124, 9.157241, 12.750466], [2.377066, 7.00753, 12.066702], [0.792554, 4.889155, 11.377993], [2.375747, 2.774241, 10.630852], [0.793463, 7.71758, 9.962812], [2.374888, 5.590034, 9.229553], [0.792167, 3.480811, 8.513665], [2.378016, 1.329234, 7.856529], [0.797146, 6.281322, 7.126387], [2.375543, 4.200511, 6.301352], [0.792002, 2.035399, 5.805771], [7.103012, 3.564475, 15.560224], [3.930435, 8.083761, 16.839972], [5.527591, 5.733864, 17.207664], [3.898642, 3.642387, 18.095011], [5.523416, 8.585104, 18.886954], [3.935303, 6.429386, 19.424226], [5.521405, 4.345663, 20.139649], [3.937483, 5.967016, 0.428491], [5.525049, 3.875857, 1.135525], [3.944588, 1.745551, 1.684602], [5.513531, 6.669422, 2.496066], [3.943278, 4.574191, 3.44187], [5.533845, 2.220489, 3.746627], [2.3928, 6.815476, 5.020778], [5.545202, 8.412612, 14.790601], [3.962328, 6.273795, 14.250089], [5.550346, 4.197527, 13.457197], [3.960677, 9.150219, 12.73217], [5.545367, 7.004882, 12.060121], [3.955716, 4.88859, 11.364623], [5.546663, 2.772057, 10.624536], [3.962011, 7.715171, 9.960027], [5.545754, 5.58837, 9.226469], [3.959838, 3.479875, 8.512434], [5.547324, 1.328562, 7.855592], [3.96502, 6.28089, 7.125791], [5.544549, 4.200127, 6.301031], [3.959742, 2.034658, 5.806548], [0.811783, 3.540108, 15.67175], [7.137256, 8.083761, 16.839972], [8.685368, 5.665904, 16.575791], [7.12842, 3.642387, 18.095011], [8.698945, 8.575706, 18.896084], [7.114795, 6.429386, 19.424226], [8.694625, 4.351454, 20.139436], [7.105327, 5.967016, 0.428491], [8.695731, 3.869908, 1.126607], [7.102244, 1.745551, 1.684602], [8.678752, 6.674441, 2.49105], [7.111905, 4.574191, 3.44187], [8.702621, 2.220012, 3.7463], [5.564983, 6.817375, 5.023472], [8.716403, 8.438454, 14.793729], [7.126771, 6.273795, 14.250089], [8.722594, 4.20184, 13.511753], [7.133971, 9.150219, 12.73217], [8.713668, 7.00753, 12.066702], [7.135792, 4.88859, 11.364623], [8.717579, 2.774241, 10.630852], [7.131316, 7.715171, 9.960027], [8.71662, 5.590034, 9.229553], [7.130896, 3.479875, 8.512434], [8.716632, 1.329234, 7.856529], [7.135673, 6.28089, 7.125791], [8.713555, 4.200511, 6.301352], [7.130662, 2.034658, 5.806548]]}, "relaxed_by_dft_angstrom": {"symbols": ["W", "W", "W", "Os", "W", "W", "W", "W", "W", "W", "W", "W", "W", "W", "W", "W", "W", "W", "W", "W", "W", "W", "W", "W", "W", "W", "W", "W", "W", "W", "W", "W", "W", "W", "W", "W", "W", "W", "W", "W", "W", "W", "W", "W", "W", "W", "W", "W", "W", "W", "W", "W", "W", "W", "W", "W", "W", "W", "W", "W", "W", "W", "W", "W", "W", "W", "W", "W", "W", "W", "W", "W", "W", "W", "W", "W", "W", "W", "W", "W", "W", "W", "W", "W"], "cell": [[9.5064, 0.0, 0.0], [0.0, 7.085652, 0.0], [0.0, 3.306638, 20.520443]], "positions": [[4.055108, 3.577991, 15.558473], [0.769237, 8.013699, 16.830487], [2.39146, 5.656938, 16.493835], [0.729461, 3.589469, 18.169753], [2.310067, 8.536419, 18.897285], [0.728933, 6.391999, 19.428548], [2.298118, 4.32461, 20.137156], [0.714434, 5.929903, 0.450727], [2.305435, 3.834867, 1.129985], [0.721418, 1.70447, 1.682937], [2.259552, 6.64223, 2.488684], [0.741888, 4.540633, 3.427699], [2.343581, 2.205999, 3.754535], [8.824113, 6.825079, 5.009864], [2.388657, 8.485815, 14.7926], [0.806418, 6.311244, 14.255741], [2.3949, 4.223561, 13.497809], [0.815211, 9.174952, 12.745395], [2.39966, 7.029351, 12.06836], [0.819127, 4.915901, 11.372355], [2.403037, 2.796331, 10.628041], [0.821894, 7.739026, 9.961326], [2.401989, 5.612727, 9.227324], [0.820361, 3.503997, 8.512532], [2.410771, 1.351281, 7.857938], [0.844183, 6.303155, 7.12564], [2.398452, 4.222675, 6.298903], [0.816295, 2.053973, 5.810156], [7.146236, 3.573926, 15.539804], [3.923346, 8.072701, 16.855232], [5.505233, 5.677619, 17.235243], [3.850001, 3.605582, 18.114065], [5.481402, 8.544459, 18.903865], [3.896779, 6.396723, 19.438453], [5.468849, 4.308838, 20.158563], [3.881938, 5.931714, 0.441582], [5.478174, 3.841509, 1.150774], [3.891342, 1.705361, 1.698272], [5.425073, 6.635061, 2.512049], [3.910137, 4.534999, 3.445323], [5.517884, 2.206683, 3.75319], [2.510204, 6.819828, 5.004731], [5.56075, 8.459539, 14.79915], [3.975414, 6.319849, 14.256482], [5.571078, 4.228693, 13.467387], [3.98273, 9.170715, 12.734395], [5.568525, 7.024284, 12.067454], [3.983079, 4.914497, 11.365331], [5.572171, 2.796423, 10.628817], [3.990573, 7.738536, 9.963169], [5.571841, 5.610951, 9.223315], [3.988202, 3.505057, 8.511286], [5.580579, 1.352408, 7.859749], [4.011858, 6.306205, 7.136998], [5.567061, 4.220642, 6.294587], [3.986045, 2.055522, 5.811519], [0.82416, 3.538706, 15.650529], [7.122175, 8.048458, 16.855091], [8.683373, 5.649687, 16.498671], [7.041968, 3.589689, 18.106906], [8.666242, 8.546849, 18.888921], [7.070882, 6.390529, 19.428703], [8.641196, 4.327585, 20.122797], [7.054629, 5.93195, 0.43721], [8.64764, 3.838543, 1.124308], [7.058593, 1.703148, 1.692856], [8.602041, 6.643969, 2.489608], [7.080755, 4.536198, 3.438675], [8.68557, 2.207131, 3.751613], [5.65769, 6.823659, 5.020441], [8.726762, 8.481017, 14.792604], [7.145476, 6.317578, 14.251638], [8.747182, 4.224155, 13.491235], [7.153451, 9.16805, 12.729025], [8.740292, 7.029032, 12.066482], [7.158879, 4.914095, 11.364343], [8.743324, 2.796088, 10.627101], [7.158626, 7.737325, 9.961325], [8.742865, 5.613255, 9.226441], [7.15837, 3.504265, 8.510206], [8.750039, 1.350909, 7.85887], [7.182944, 6.304819, 7.134408], [8.735057, 4.223408, 6.300132], [7.154914, 2.054724, 5.809639]]}}, {"cell": "Σ5(210) tilt boundary with one Os", "site": "in place of one W, 0.1 Å from site 1, 12 neighbours at 2.51–3.18 Å and the next at 4.13", "energy_from_the_grain_eV": -1.38, "k_mesh": [4, 5, 2], "energy_eV": -874349.2626770408, "stress_GPa": [[3.656, -0.011, -0.1887], [-0.011, 5.9641, 0.1239], [-0.1887, 0.1239, 0.2812]], "total_site_moment_bohr_magnetons": 0.0, "start_made_by": "relaxation in the learned potential PET-OMat", "start_angstrom": {"symbols": ["W", "W", "W", "W", "W", "W", "W", "W", "W", "W", "W", "W", "W", "W", "W", "W", "W", "W", "W", "W", "W", "W", "W", "W", "W", "W", "W", "W", "Os", "W", "W", "W", "W", "W", "W", "W", "W", "W", "W", "W", "W", "W", "W", "W", "W", "W", "W", "W", "W", "W", "W", "W", "W", "W", "W", "W", "W", "W", "W", "W", "W", "W", "W", "W", "W", "W", "W", "W", "W", "W", "W", "W", "W", "W", "W", "W", "W", "W", "W", "W", "W", "W", "W", "W"], "cell": [[9.5064, 0.0, 0.0], [0.0, 7.085652, 0.0], [0.0, 3.306638, 20.520443]], "positions": [[4.046202, 3.580927, 15.563517], [0.778029, 8.142553, 16.820302], [2.358793, 5.778621, 17.115054], [0.785322, 3.671488, 18.085266], [2.354618, 8.589682, 18.890747], [0.769621, 6.45967, 19.418264], [2.352607, 4.363076, 20.140431], [0.766884, 5.982765, 0.428089], [2.356251, 3.884213, 1.130381], [0.766296, 1.753494, 1.6656], [2.344733, 6.676367, 2.491964], [0.773563, 4.573058, 3.431835], [2.365047, 2.212895, 3.73774], [8.737363, 6.806511, 5.014676], [2.376404, 8.41967, 14.779292], [0.793756, 6.238264, 14.27138], [2.381548, 4.180162, 13.49485], [0.792235, 9.130461, 12.732278], [2.376569, 6.982206, 12.070353], [0.79914, 4.869631, 11.35543], [2.377865, 2.75087, 10.626066], [0.793401, 7.694745, 9.960196], [2.376956, 5.570156, 9.225369], [0.792466, 3.461054, 8.505137], [2.378526, 1.310996, 7.852148], [0.796761, 6.265525, 7.12137], [2.375751, 4.185602, 6.297573], [0.791754, 2.022022, 5.797176], [7.149385, 3.554901, 15.487418], [3.952065, 8.142553, 16.820302], [5.53484, 5.790008, 17.074204], [3.904144, 3.671488, 18.085266], [5.522909, 8.600287, 18.883347], [3.942881, 6.45967, 19.418264], [5.528905, 4.361532, 20.110597], [3.93833, 5.982765, 0.428089], [5.527295, 3.883637, 1.122868], [3.94294, 1.753494, 1.6656], [5.517825, 6.675985, 2.485009], [3.944023, 4.573058, 3.431835], [5.535523, 2.213399, 3.736098], [2.396185, 6.806327, 5.019307], [5.556434, 8.402367, 14.77804], [3.957746, 6.238264, 14.27138], [5.555417, 4.174261, 13.466164], [3.964817, 9.130461, 12.732278], [5.544252, 6.975209, 12.075931], [3.954772, 4.869631, 11.35543], [5.545447, 2.750068, 10.622134], [3.962329, 7.694745, 9.960196], [5.545477, 5.57061, 9.22392], [3.960673, 3.461054, 8.505137], [5.54769, 1.310381, 7.851019], [3.966336, 6.265525, 7.12137], [5.544998, 4.185769, 6.296704], [3.961055, 2.022022, 5.797176], [0.746169, 3.580927, 15.563517], [7.118247, 8.114266, 16.828709], [8.689147, 5.790008, 17.074204], [7.097933, 3.661454, 17.982199], [8.692727, 8.600287, 18.883347], [7.109451, 6.450717, 19.408141], [8.682709, 4.361532, 20.110597], [7.105807, 5.987774, 0.412281], [8.691607, 3.883637, 1.122868], [7.107818, 1.754023, 1.661754], [8.678041, 6.675985, 2.485009], [7.111993, 4.573727, 3.426124], [8.700971, 2.213399, 3.736098], [5.561407, 6.806511, 5.014676], [8.702774, 8.402367, 14.77804], [7.128951, 6.228259, 14.278046], [8.714079, 4.174261, 13.466164], [7.131726, 9.120414, 12.720191], [8.715286, 6.975209, 12.075931], [7.130156, 4.86685, 11.361678], [8.716683, 2.750068, 10.622134], [7.131065, 7.691345, 9.960518], [8.714836, 5.57061, 9.22392], [7.129769, 3.460414, 8.507157], [8.715762, 1.310381, 7.851019], [7.134748, 6.264365, 7.118628], [8.712904, 4.185769, 6.296704], [7.129604, 2.020756, 5.797481]]}, "relaxed_by_dft_angstrom": {"symbols": ["W", "W", "W", "W", "W", "W", "W", "W", "W", "W", "W", "W", "W", "W", "W", "W", "W", "W", "W", "W", "W", "W", "W", "W", "W", "W", "W", "W", "Os", "W", "W", "W", "W", "W", "W", "W", "W", "W", "W", "W", "W", "W", "W", "W", "W", "W", "W", "W", "W", "W", "W", "W", "W", "W", "W", "W", "W", "W", "W", "W", "W", "W", "W", "W", "W", "W", "W", "W", "W", "W", "W", "W", "W", "W", "W", "W", "W", "W", "W", "W", "W", "W", "W", "W"], "cell": [[9.5064, 0.0, 0.0], [0.0, 7.085652, 0.0], [0.0, 3.306638, 20.520443]], "positions": [[4.094808, 3.58249, 15.566944], [0.779364, 8.14778, 16.822001], [2.357496, 5.782863, 17.111379], [0.802296, 3.671495, 18.093138], [2.353244, 8.582442, 18.895445], [0.768881, 6.459217, 19.424642], [2.349717, 4.35659, 20.140088], [0.760423, 5.978529, 0.431305], [2.350948, 3.877506, 1.134424], [0.76169, 1.748924, 1.668168], [2.329125, 6.670975, 2.494349], [0.76924, 4.562284, 3.431621], [2.364522, 2.207396, 3.742091], [8.759708, 6.805884, 5.012732], [2.374168, 8.431622, 14.780368], [0.79639, 6.237594, 14.281994], [2.378958, 4.17584, 13.50754], [0.789205, 9.129871, 12.733233], [2.378615, 6.981813, 12.074242], [0.802316, 4.871107, 11.354885], [2.380237, 2.753307, 10.627542], [0.797583, 7.695538, 9.961161], [2.380725, 5.572567, 9.22477], [0.799351, 3.463084, 8.502323], [2.384373, 1.313413, 7.85534], [0.806275, 6.26669, 7.123047], [2.380415, 4.184349, 6.300757], [0.797939, 2.022295, 5.797264], [7.126077, 3.575103, 15.459246], [3.947081, 8.146323, 16.822354], [5.538415, 5.793671, 17.087042], [3.894311, 3.671771, 18.090947], [5.518675, 8.596514, 18.884964], [3.937442, 6.459207, 19.42444], [5.525092, 4.362114, 20.106076], [3.933807, 5.979414, 0.431051], [5.522751, 3.880191, 1.124728], [3.937049, 1.748561, 1.668014], [5.506712, 6.670017, 2.487416], [3.941125, 4.563654, 3.430373], [5.536675, 2.208347, 3.737757], [2.417615, 6.808483, 5.019859], [5.563492, 8.413941, 14.7777], [3.95281, 6.236613, 14.282514], [5.549453, 4.17099, 13.440554], [3.966298, 9.129059, 12.733111], [5.547935, 6.973151, 12.076787], [3.956739, 4.870978, 11.354596], [5.547964, 2.74758, 10.615845], [3.96506, 7.69538, 9.96131], [5.548262, 5.572051, 9.220901], [3.963566, 3.46329, 8.502706], [5.552982, 1.310627, 7.849635], [3.974272, 6.266862, 7.124692], [5.54992, 4.187, 6.296339], [3.967066, 2.023975, 5.797783], [0.678034, 3.577987, 15.565239], [7.11806, 8.123651, 16.846586], [8.683828, 5.790878, 17.089153], [7.101492, 3.659858, 17.966454], [8.695594, 8.596006, 18.886185], [7.10603, 6.452824, 19.411885], [8.678679, 4.361011, 20.105883], [7.099979, 5.991302, 0.411466], [8.684711, 3.879642, 1.124299], [7.102898, 1.749136, 1.659019], [8.663956, 6.670176, 2.485681], [7.108302, 4.568321, 3.41392], [8.698986, 2.208846, 3.737832], [5.570506, 6.805916, 5.014317], [8.688274, 8.418298, 14.779437], [7.12782, 6.245042, 14.269157], [8.712695, 4.17309, 13.445092], [7.130675, 9.11915, 12.711462], [8.716034, 6.974655, 12.078097], [7.133201, 4.867399, 11.354751], [8.71946, 2.747952, 10.616527], [7.134767, 7.691094, 9.95806], [8.720354, 5.572352, 9.221178], [7.135018, 3.463018, 8.503165], [8.722479, 1.310559, 7.849572], [7.143652, 6.265539, 7.114913], [8.718078, 4.186825, 6.295931], [7.135304, 2.022609, 5.797904]]}}], "run_times": ["r²SCAN equation of state in the DFT code (1 atoms): 12 s on 16 vCPUs (Intel Xeon).", "vibrations with the learned potential PET-OMat (128 atoms): 84 s on 16 vCPUs (AMD EPYC).", "search for sites, and vibrations, with the learned potential PET-OMat, 4 runs (84 to 128 atoms): 137 to 244 s each on 16 vCPUs (AMD EPYC).", "r²SCAN relaxation, 10 runs (84 to 128 atoms): 60 to 6,317 s each on 16 vCPUs (AMD EPYC, Intel Xeon).", "search for the boundary's structure with the learned potential PET-OMat, 3 runs (84 to 108 atoms): 39 to 58 s each on 16 vCPUs (AMD EPYC, Intel Xeon).", "r²SCAN relaxation, 2 runs (96 atoms): 114 to 306 s each on 60 vCPUs (AMD EPYC)."]}